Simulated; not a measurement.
{"material": "Se in Al at 600 K", "family": "solutes at the grain boundaries of a chip's metals", "design": {"metal": "Al", "solute": "Se", "kelvin": 600}, "subject": "A solute's segregation to high-angle grain boundaries of a metal", "method": "The DFT code: r²SCAN with PAW at 420 eV and Gaussian smearing of 0.2 eV, extrapolated to none, with spin where the host is Ni, and a starting spin on solutes that may keep one. One solute lies in a cube of 108 atoms, or at one of three high-angle boundaries in a periodic bicrystal of 88 to 100. The learned potential PET-OMat (or PET-MAD, for O and F in Ni) picks up to four sites at each, and DFT relaxes them. The boundaries' widths, the harmonic vibrations and the thermal expansion come from such a potential. White and Coghlan's isotherm combines the sites. Each energy is corrected, from DFT's stress, for the strain that the cell would release if the grain could swell or the boundary widen. The boundary's stiffness is the potential's.", "check_against_measurements": {"summary": "Fourteen pairs, eleven in Cu or Ni and one each in Al, Pt and Nb, were compared with tracer diffusion, Auger spectra, microanalysis and boundary energies (among them Divinski and co-workers' on Ag, Bi, Ge and Ni in Cu), whose methods can differ by 0.3 eV, and by 0.9 for Fe in Cu. The change between two solutes, which was tested only in Cu and Ni, was 0.28 eV off, against 0.46 for predicting no change (in Cu alone, 0.27 against 0.34), with 17 of 18 large changes in the right direction, and our values were on average 0.2 eV too strong, and up to 0.5, or 0.7 for Co in Nb, a metal that isn't offered because one of our boundaries in it is unsound. The measured values were about 0.6 of ours, so the error grows with the strength, and none stronger than −1.1 eV was checked outside Fe. In Fe, which isn't offered, ten pairs did worse than predicting no change (0.55 against 0.35). Six more pairs, whose measurements are probably only bounds, came out 0.2 to 0.7 eV stronger than those, and nothing checks a solute in Ag, the deepest site or the added volume. The clean boundaries' energies, which the reports print, failed a check against hot metals (0.92 J/m² in Cu, against 0.63).", "properties": {"free energy of segregation to the boundaries": {"bar": "missed, with an error in a change of 0.28 eV on the fourteen pairs that we picked after seeing the measurements and before calculating, which is just at the bar and beats the 0.46 of predicting no change, and of 0.47 eV, with 12 of 18 large changes in the right direction, under the rules as first written, where predicting no change gives 0.39", "least_change_taken_as_resolved": "0.55 eV"}}, "failed": {"a clean boundary's energy": "an error in a change of 0.60 in the logarithm, against a bar of 0.30 and 0.50 for predicting no change"}}, "limits": "Three ordered boundaries stand for a polycrystal's. The sites fill independently, so solutes neither attract nor repel one another, beyond their own images 7 to 10 Å away. Whether the solute would dissolve or precipitate isn't tested. A site is set aside if the boundary rebuilds around it and stays so without the solute. In the small cell one grain can slide about 1 Å towards a solute. Such sites are kept, and their number is rough. A solute with no preference comes out near −0.05 eV, since the sites that are counted can make several monolayers. A solute with spin starts from one state in each cell, and no lower one is sought. In test cells of non-magnetic metals, of which only Cu's had a grain boundary, other starts lowered none by more than 0.13 eV, except Co in Au (0.7 eV).", "values": [{"property": "volume that one dissolved atom adds", "value": 5.962, "unit": "Å³"}, {"property": "free energy of segregation to the boundaries", "value": -0.798, "unit": "eV"}, {"property": "segregation energy at the deepest site that was calculated", "value": -1.217, "unit": "eV"}], "free_energy_of_segregation_eV_by_kelvin": {"400": -0.89, "500": -0.844, "600": -0.798, "700": -0.754, "800": -0.712, "900": -0.672}, "report": "Al is fcc here, with a = 3.993 Å and a bulk modulus of 92 GPa.\nIn the grain, Se (in place of one Al, 12 neighbours at 2.86–2.89 Å and the next at 3.96) changes the volume by +5.96 Å³, or +37% of one Al atom's. The learned potential PET-OMat relaxed that cell, and r²SCAN relaxed it further.\nThe energy to move one Se from the grain to each site, without vibrations, so that a negative one attracts it. The learned potential PET-OMat picked and first relaxed these sites, and r²SCAN in the DFT code relaxed them further wherever its forces asked for that. A site's number names a place in that clean boundary, and is the same for every solute in this metal. Its count can take in other sites that are nearly alike.\n  Σ5(210) tilt, clean 0.66 J/m² at 0 K:\n    -1.22 eV, counted as 5.6 sites/nm² (in place of one Al, 1.4 Å from site 1, with like sites only 2.54 Å apart, 4 neighbours at 2.40–2.62 Å and the next at 3.31)\n    -1.13 eV, counted as 5.6 sites/nm² (in place of one Al, 1.4 Å from site 1, with like sites only 2.54 Å apart, 4 neighbours at 2.39–2.62 Å and the next at 3.30)\n    -1.02 eV, counted as 5.6 sites/nm² (interstitial, 7 neighbours at 2.49–2.94 Å and the next at 3.36)\n    -0.85 eV, counted as 11.2 sites/nm² (in place of one Al, 0.6 Å from site 3, 7 neighbours at 2.62–3.02 Å and the next at 3.32)\n  Σ9(221) tilt, clean 0.61 J/m² at 0 K:\n    -1.11 eV, counted as 4.2 sites/nm² (interstitial, with like sites only 2.81 Å apart, 4 neighbours at 2.47–2.62 Å and the next at 3.01)\n    -1.02 eV, counted as 8.4 sites/nm² (in place of one Al, 1.4 Å from site 4, with like sites only 2.82 Å apart, 4 neighbours at 2.43–2.81 Å and the next at 3.09)\n    -0.98 eV, counted as 4.2 sites/nm² (interstitial, with like sites only 2.81 Å apart, 6 neighbours at 2.46–3.03 Å and the next at 3.44)\n  Σ5(100) twist, clean 0.49 J/m² at 0 K:\n    -0.81 eV, counted as 20.1 sites/nm² (in place of one Al, 0.4 Å from site 1, with like sites only 2.62 Å apart, 11 neighbours at 2.42–3.44 Å and the next at 3.76)\n    -0.71 eV, counted as 5.0 sites/nm² (in place of one Al, 0.5 Å from site 2, 4 neighbours at 2.64 Å and the next at 3.04)\n    -0.31 eV, counted as 20.1 sites/nm² (in place of one Al, 1.1 Å from site 3, with like sites only 2.79 Å apart, 6 neighbours at 2.52–2.87 Å and the next at 3.31)\n    Sites set aside, since the metal stayed rebuilt in the potential once the solute was gone: 1.\nTo the three boundaries together, at 600 K and a quarter of a monolayer, the free energy of segregation is -0.80 eV. It would be -1.07 without the vibrations and thermal expansion, which are the learned potential's, on the structures that it relaxed.", "cells": [{"cell": "clean grain", "dft_version": "0.2.0", "k_mesh": [8, 8, 8], "energy_eV": -58364.29508489518, "stress_GPa": [[-0.036, 0.0, -0.0], [0.0, -0.036, 0.0], [-0.0, 0.0, -0.036]], "total_site_moment_bohr_magnetons": 0.0, "start_made_by": "the ideal lattice", "start_angstrom": {"symbols": ["Al", "Al", "Al", "Al", "Al", "Al", "Al", "Al", "Al", "Al", "Al", "Al", "Al", "Al", "Al", "Al", "Al", "Al", "Al", "Al", "Al", "Al", "Al", "Al", "Al", "Al", "Al", "Al", "Al", "Al", "Al", "Al", "Al", "Al", "Al", "Al", "Al", "Al", "Al", "Al", "Al", "Al", "Al", "Al", "Al", "Al", "Al", "Al", "Al", "Al", "Al", "Al", "Al", "Al", "Al", "Al", "Al", "Al", "Al", "Al", "Al", "Al", "Al", "Al", "Al", "Al", "Al", "Al", "Al", "Al", "Al", "Al", "Al", "Al", "Al", "Al", "Al", "Al", "Al", "Al", "Al", "Al", "Al", "Al", "Al", "Al", "Al", "Al", "Al", "Al", "Al", "Al", "Al", "Al", "Al", "Al", "Al", "Al", "Al", "Al", "Al", "Al", "Al", "Al", "Al", "Al", "Al", "Al"], "cell": [[11.9796, 0.0, 0.0], [0.0, 11.9796, 0.0], [0.0, 0.0, 11.9796]], "positions": [[0.0, 0.0, 0.0], [0.0, 1.9966, 1.9966], [1.9966, 0.0, 1.9966], [1.9966, 1.9966, 0.0], [0.0, 0.0, 3.9932], [0.0, 1.9966, 5.9898], [1.9966, 0.0, 5.9898], [1.9966, 1.9966, 3.9932], [0.0, 0.0, 7.9864], [0.0, 1.9966, 9.983], [1.9966, 0.0, 9.983], [1.9966, 1.9966, 7.9864], [0.0, 3.9932, 0.0], [0.0, 5.9898, 1.9966], [1.9966, 3.9932, 1.9966], [1.9966, 5.9898, 0.0], [0.0, 3.9932, 3.9932], [0.0, 5.9898, 5.9898], [1.9966, 3.9932, 5.9898], [1.9966, 5.9898, 3.9932], [0.0, 3.9932, 7.9864], [0.0, 5.9898, 9.983], [1.9966, 3.9932, 9.983], [1.9966, 5.9898, 7.9864], [0.0, 7.9864, 0.0], [0.0, 9.983, 1.9966], [1.9966, 7.9864, 1.9966], [1.9966, 9.983, 0.0], [0.0, 7.9864, 3.9932], [0.0, 9.983, 5.9898], [1.9966, 7.9864, 5.9898], [1.9966, 9.983, 3.9932], [0.0, 7.9864, 7.9864], [0.0, 9.983, 9.983], [1.9966, 7.9864, 9.983], [1.9966, 9.983, 7.9864], [3.9932, 0.0, 0.0], [3.9932, 1.9966, 1.9966], [5.9898, 0.0, 1.9966], [5.9898, 1.9966, 0.0], [3.9932, 0.0, 3.9932], [3.9932, 1.9966, 5.9898], [5.9898, 0.0, 5.9898], [5.9898, 1.9966, 3.9932], [3.9932, 0.0, 7.9864], [3.9932, 1.9966, 9.983], [5.9898, 0.0, 9.983], [5.9898, 1.9966, 7.9864], [3.9932, 3.9932, 0.0], [3.9932, 5.9898, 1.9966], [5.9898, 3.9932, 1.9966], [5.9898, 5.9898, 0.0], [3.9932, 3.9932, 3.9932], [3.9932, 5.9898, 5.9898], [5.9898, 3.9932, 5.9898], [5.9898, 5.9898, 3.9932], [3.9932, 3.9932, 7.9864], [3.9932, 5.9898, 9.983], [5.9898, 3.9932, 9.983], [5.9898, 5.9898, 7.9864], [3.9932, 7.9864, 0.0], [3.9932, 9.983, 1.9966], [5.9898, 7.9864, 1.9966], [5.9898, 9.983, 0.0], [3.9932, 7.9864, 3.9932], [3.9932, 9.983, 5.9898], [5.9898, 7.9864, 5.9898], [5.9898, 9.983, 3.9932], [3.9932, 7.9864, 7.9864], [3.9932, 9.983, 9.983], [5.9898, 7.9864, 9.983], [5.9898, 9.983, 7.9864], [7.9864, 0.0, 0.0], [7.9864, 1.9966, 1.9966], [9.983, 0.0, 1.9966], [9.983, 1.9966, 0.0], [7.9864, 0.0, 3.9932], [7.9864, 1.9966, 5.9898], [9.983, 0.0, 5.9898], [9.983, 1.9966, 3.9932], [7.9864, 0.0, 7.9864], [7.9864, 1.9966, 9.983], [9.983, 0.0, 9.983], [9.983, 1.9966, 7.9864], [7.9864, 3.9932, 0.0], [7.9864, 5.9898, 1.9966], [9.983, 3.9932, 1.9966], [9.983, 5.9898, 0.0], [7.9864, 3.9932, 3.9932], [7.9864, 5.9898, 5.9898], [9.983, 3.9932, 5.9898], [9.983, 5.9898, 3.9932], [7.9864, 3.9932, 7.9864], [7.9864, 5.9898, 9.983], [9.983, 3.9932, 9.983], [9.983, 5.9898, 7.9864], [7.9864, 7.9864, 0.0], [7.9864, 9.983, 1.9966], [9.983, 7.9864, 1.9966], [9.983, 9.983, 0.0], [7.9864, 7.9864, 3.9932], [7.9864, 9.983, 5.9898], [9.983, 7.9864, 5.9898], [9.983, 9.983, 3.9932], [7.9864, 7.9864, 7.9864], [7.9864, 9.983, 9.983], [9.983, 7.9864, 9.983], [9.983, 9.983, 7.9864]]}, "relaxed_by_dft_angstrom": {"symbols": ["Al", "Al", "Al", "Al", "Al", "Al", "Al", "Al", "Al", "Al", "Al", "Al", "Al", "Al", "Al", "Al", "Al", "Al", "Al", "Al", "Al", "Al", "Al", "Al", "Al", "Al", "Al", "Al", "Al", "Al", "Al", "Al", "Al", "Al", "Al", "Al", "Al", "Al", "Al", "Al", "Al", "Al", "Al", "Al", "Al", "Al", "Al", "Al", "Al", "Al", "Al", "Al", "Al", "Al", "Al", "Al", "Al", "Al", "Al", "Al", "Al", "Al", "Al", "Al", "Al", "Al", "Al", "Al", "Al", "Al", "Al", "Al", "Al", "Al", "Al", "Al", "Al", "Al", "Al", "Al", "Al", "Al", "Al", "Al", "Al", "Al", "Al", "Al", "Al", "Al", "Al", "Al", "Al", "Al", "Al", "Al", "Al", "Al", "Al", "Al", "Al", "Al", "Al", "Al", "Al", "Al", "Al", "Al"], "cell": [[11.9796, 0.0, 0.0], [0.0, 11.9796, 0.0], [0.0, 0.0, 11.9796]], "positions": [[0.0, 0.0, -0.0], [0.0, 1.9966, 1.9966], [1.9966, 0.0, 1.9966], [1.9966, 1.9966, -0.0], [0.0, 0.0, 3.9932], [0.0, 1.9966, 5.9898], [1.9966, 0.0, 5.9898], [1.9966, 1.9966, 3.9932], [0.0, 0.0, 7.9864], [0.0, 1.9966, 9.983], [1.9966, 0.0, 9.983], [1.9966, 1.9966, 7.9864], [0.0, 3.9932, -0.0], [0.0, 5.9898, 1.9966], [1.9966, 3.9932, 1.9966], [1.9966, 5.9898, -0.0], [0.0, 3.9932, 3.9932], [0.0, 5.9898, 5.9898], [1.9966, 3.9932, 5.9898], [1.9966, 5.9898, 3.9932], [0.0, 3.9932, 7.9864], [0.0, 5.9898, 9.983], [1.9966, 3.9932, 9.983], [1.9966, 5.9898, 7.9864], [0.0, 7.9864, -0.0], [0.0, 9.983, 1.9966], [1.9966, 7.9864, 1.9966], [1.9966, 9.983, -0.0], [0.0, 7.9864, 3.9932], [0.0, 9.983, 5.9898], [1.9966, 7.9864, 5.9898], [1.9966, 9.983, 3.9932], [0.0, 7.9864, 7.9864], [0.0, 9.983, 9.983], [1.9966, 7.9864, 9.983], [1.9966, 9.983, 7.9864], [3.9932, 0.0, -0.0], [3.9932, 1.9966, 1.9966], [5.9898, 0.0, 1.9966], [5.9898, 1.9966, -0.0], [3.9932, 0.0, 3.9932], [3.9932, 1.9966, 5.9898], [5.9898, 0.0, 5.9898], [5.9898, 1.9966, 3.9932], [3.9932, 0.0, 7.9864], [3.9932, 1.9966, 9.983], [5.9898, 0.0, 9.983], [5.9898, 1.9966, 7.9864], [3.9932, 3.9932, -0.0], [3.9932, 5.9898, 1.9966], [5.9898, 3.9932, 1.9966], [5.9898, 5.9898, -0.0], [3.9932, 3.9932, 3.9932], [3.9932, 5.9898, 5.9898], [5.9898, 3.9932, 5.9898], [5.9898, 5.9898, 3.9932], [3.9932, 3.9932, 7.9864], [3.9932, 5.9898, 9.983], [5.9898, 3.9932, 9.983], [5.9898, 5.9898, 7.9864], [3.9932, 7.9864, -0.0], [3.9932, 9.983, 1.9966], [5.9898, 7.9864, 1.9966], [5.9898, 9.983, -0.0], [3.9932, 7.9864, 3.9932], [3.9932, 9.983, 5.9898], [5.9898, 7.9864, 5.9898], [5.9898, 9.983, 3.9932], [3.9932, 7.9864, 7.9864], [3.9932, 9.983, 9.983], [5.9898, 7.9864, 9.983], [5.9898, 9.983, 7.9864], [7.9864, 0.0, -0.0], [7.9864, 1.9966, 1.9966], [9.983, 0.0, 1.9966], [9.983, 1.9966, -0.0], [7.9864, 0.0, 3.9932], [7.9864, 1.9966, 5.9898], [9.983, 0.0, 5.9898], [9.983, 1.9966, 3.9932], [7.9864, 0.0, 7.9864], [7.9864, 1.9966, 9.983], [9.983, 0.0, 9.983], [9.983, 1.9966, 7.9864], [7.9864, 3.9932, -0.0], [7.9864, 5.9898, 1.9966], [9.983, 3.9932, 1.9966], [9.983, 5.9898, -0.0], [7.9864, 3.9932, 3.9932], [7.9864, 5.9898, 5.9898], [9.983, 3.9932, 5.9898], [9.983, 5.9898, 3.9932], [7.9864, 3.9932, 7.9864], [7.9864, 5.9898, 9.983], [9.983, 3.9932, 9.983], [9.983, 5.9898, 7.9864], [7.9864, 7.9864, -0.0], [7.9864, 9.983, 1.9966], [9.983, 7.9864, 1.9966], [9.983, 9.983, -0.0], [7.9864, 7.9864, 3.9932], [7.9864, 9.983, 5.9898], [9.983, 7.9864, 5.9898], [9.983, 9.983, 3.9932], [7.9864, 7.9864, 7.9864], [7.9864, 9.983, 9.983], [9.983, 7.9864, 9.983], [9.983, 9.983, 7.9864]]}}, {"cell": "grain with one Se", "site": "in place of one Al, 12 neighbours at 2.86–2.89 Å and the next at 3.96", "energy_from_the_grain_eV": 0.0, "k_mesh": [8, 8, 8], "energy_eV": -63301.06886096514, "stress_GPa": [[-0.3546, -0.0, -0.0], [-0.0, -0.3542, -0.0], [-0.0, -0.0, -0.3542]], "total_site_moment_bohr_magnetons": 0.0, "start_made_by": "relaxation in the learned potential PET-OMat", "start_angstrom": {"symbols": ["Se", "Al", "Al", "Al", "Al", "Al", "Al", "Al", "Al", "Al", "Al", "Al", "Al", "Al", "Al", "Al", "Al", "Al", "Al", "Al", "Al", "Al", "Al", "Al", "Al", "Al", "Al", "Al", "Al", "Al", "Al", "Al", "Al", "Al", "Al", "Al", "Al", "Al", "Al", "Al", "Al", "Al", "Al", "Al", "Al", "Al", "Al", "Al", "Al", "Al", "Al", "Al", "Al", "Al", "Al", "Al", "Al", "Al", "Al", "Al", "Al", "Al", "Al", "Al", "Al", "Al", "Al", "Al", "Al", "Al", "Al", "Al", "Al", "Al", "Al", "Al", "Al", "Al", "Al", "Al", "Al", "Al", "Al", "Al", "Al", "Al", "Al", "Al", "Al", "Al", "Al", "Al", "Al", "Al", "Al", "Al", "Al", "Al", "Al", "Al", "Al", "Al", "Al", "Al", "Al", "Al", "Al", "Al"], "cell": [[11.9796, 0.0, 0.0], [0.0, 11.9796, 0.0], [0.0, 0.0, 11.9796]], "positions": [[0.054869, 0.002503, 0.005775], [-0.003177, 2.034456, 2.037728], [2.035105, 0.002503, 2.042552], [2.035105, 2.03928, 0.005775], [-9e-06, 0.002503, 3.955742], [0.000561, 1.986198, 5.995575], [1.984112, 0.002503, 5.995575], [2.006324, 2.008822, 4.007977], [-9e-06, 0.002503, 8.035408], [-0.003177, 2.034456, 9.953422], [2.035105, 0.002503, 9.948598], [2.006324, 2.008822, 7.983173], [-9e-06, 3.95247, 0.005775], [0.000561, 5.992303, 1.98947], [2.006324, 4.004705, 2.012094], [1.984112, 5.992303, 0.005775], [0.000399, 4.006394, 4.009666], [0.000963, 5.992303, 5.995575], [1.997915, 3.997014, 5.995575], [1.997915, 5.992303, 4.000286], [0.000399, 4.006394, 7.981484], [0.000561, 5.992303, 10.00168], [2.006324, 4.004705, 9.979056], [1.997915, 5.992303, 7.990864], [-9e-06, 8.032137, 0.005775], [-0.003177, 9.95015, 2.037728], [2.006324, 7.979901, 2.012094], [2.035105, 9.945326, 0.005775], [0.000399, 7.978212, 4.009666], [0.000561, 9.998408, 5.995575], [1.997915, 7.987592, 5.995575], [2.006324, 9.975784, 4.007977], [0.000399, 7.978212, 7.981484], [-0.003177, 9.95015, 9.953422], [2.006324, 7.979901, 9.979056], [2.006324, 9.975784, 7.983173], [3.94985, 0.002503, 0.005775], [4.002323, 2.009229, 2.012501], [5.988857, 0.002503, 1.989552], [5.988857, 1.98628, 0.005775], [4.006756, 0.002503, 4.011799], [3.994817, 2.000344, 5.995575], [5.992072, 0.002503, 5.995575], [5.991128, 1.999682, 4.000196], [4.006756, 0.002503, 7.979351], [4.002323, 2.009229, 9.97865], [5.988857, 0.002503, 10.001598], [5.991128, 1.999682, 7.990954], [4.006756, 4.008527, 0.005775], [3.994817, 5.992303, 2.003616], [5.991128, 3.996925, 2.002954], [5.992072, 5.992303, 0.005775], [4.000169, 4.002018, 4.00529], [3.993268, 5.992303, 5.995575], [5.990639, 3.994855, 5.995575], [5.990639, 5.992303, 3.998127], [4.000169, 4.002018, 7.98586], [3.994817, 5.992303, 9.987534], [5.991128, 3.996925, 9.988196], [5.990639, 5.992303, 7.993024], [4.006756, 7.976079, 0.005775], [4.002323, 9.975378, 2.012501], [5.991128, 7.987682, 2.002954], [5.988857, 9.998326, 0.005775], [4.000169, 7.982588, 4.00529], [3.994817, 9.984263, 5.995575], [5.990639, 7.989752, 5.995575], [5.991128, 9.984924, 4.000196], [4.000169, 7.982588, 7.98586], [4.002323, 9.975378, 9.97865], [5.991128, 7.987682, 9.988196], [5.991128, 9.984924, 7.990954], [8.029581, 0.002503, 0.005775], [7.97665, 2.008236, 2.011508], [9.951347, 0.002503, 2.032751], [9.951347, 2.029479, 0.005775], [7.978496, 0.002503, 4.007136], [7.985538, 1.998729, 5.995575], [9.995607, 0.002503, 5.995575], [9.973121, 2.008743, 4.008705], [7.978496, 0.002503, 7.984014], [7.97665, 2.008236, 9.979642], [9.951347, 0.002503, 9.958399], [9.973121, 2.008743, 7.982445], [7.978496, 4.003864, 0.005775], [7.985538, 5.992303, 2.002001], [9.973121, 4.005433, 2.012015], [9.995607, 5.992303, 0.005775], [7.980271, 4.002552, 4.005823], [7.988792, 5.992303, 5.995575], [9.983291, 3.996678, 5.995575], [9.983291, 5.992303, 3.999949], [7.980271, 4.002552, 7.985327], [7.985538, 5.992303, 9.989149], [9.973121, 4.005433, 9.979135], [9.983291, 5.992303, 7.991201], [7.978496, 7.980742, 0.005775], [7.97665, 9.97637, 2.011508], [9.973121, 7.979174, 2.012015], [9.951347, 9.955128, 0.005775], [7.980271, 7.982055, 4.005823], [7.985538, 9.985878, 5.995575], [9.983291, 7.987929, 5.995575], [9.973121, 9.975863, 4.008705], [7.980271, 7.982055, 7.985327], [7.97665, 9.97637, 9.979642], [9.973121, 7.979174, 9.979135], [9.973121, 9.975863, 7.982445]]}, "relaxed_by_dft_angstrom": {"symbols": ["Se", "Al", "Al", "Al", "Al", "Al", "Al", "Al", "Al", "Al", "Al", "Al", "Al", "Al", "Al", "Al", "Al", "Al", "Al", "Al", "Al", "Al", "Al", "Al", "Al", "Al", "Al", "Al", "Al", "Al", "Al", "Al", "Al", "Al", "Al", "Al", "Al", "Al", "Al", "Al", "Al", "Al", "Al", "Al", "Al", "Al", "Al", "Al", "Al", "Al", "Al", "Al", "Al", "Al", "Al", "Al", "Al", "Al", "Al", "Al", "Al", "Al", "Al", "Al", "Al", "Al", "Al", "Al", "Al", "Al", "Al", "Al", "Al", "Al", "Al", "Al", "Al", "Al", "Al", "Al", "Al", "Al", "Al", "Al", "Al", "Al", "Al", "Al", "Al", "Al", "Al", "Al", "Al", "Al", "Al", "Al", "Al", "Al", "Al", "Al", "Al", "Al", "Al", "Al", "Al", "Al", "Al", "Al"], "cell": [[11.9796, 0.0, 0.0], [0.0, 11.9796, 0.0], [0.0, 0.0, 11.9796]], "positions": [[0.028829, 0.002503, 0.005775], [-0.000755, 2.033087, 2.036359], [2.034403, 0.002503, 2.038014], [2.034403, 2.034742, 0.005775], [0.001367, 0.002503, 3.992866], [0.000477, 2.000106, 5.995575], [1.997883, 0.002503, 5.995575], [2.004354, 2.006234, 4.007111], [0.001367, 0.002503, 7.998284], [-0.000755, 2.033087, 9.954791], [2.034403, 0.002503, 9.953136], [2.004354, 2.006234, 7.984039], [0.001367, 3.989594, 0.005775], [0.000477, 5.992303, 2.003378], [2.004354, 4.003839, 2.009506], [1.997883, 5.992303, 0.005775], [0.000291, 3.998496, 4.001768], [-0.000587, 5.992303, 5.995575], [1.995429, 3.996432, 5.995575], [1.995429, 5.992303, 3.999704], [0.000291, 3.998496, 7.989382], [0.000477, 5.992303, 9.987772], [2.004354, 4.003839, 9.981644], [1.995429, 5.992303, 7.991446], [0.001367, 7.995013, 0.005775], [-0.000755, 9.951519, 2.036359], [2.004354, 7.980767, 2.009506], [2.034403, 9.949864, 0.005775], [0.000291, 7.98611, 4.001768], [0.000477, 9.9845, 5.995575], [1.995429, 7.988174, 5.995575], [2.004354, 9.978372, 4.007111], [0.000291, 7.98611, 7.989382], [-0.000755, 9.951519, 9.954791], [2.004354, 7.980767, 9.981644], [2.004354, 9.978372, 7.984039], [3.991768, 0.002503, 0.005775], [4.002459, 2.006034, 2.009305], [5.991462, 0.002503, 2.003348], [5.991462, 2.000076, 0.005775], [3.997672, 0.002503, 4.002691], [3.993835, 1.998393, 5.995575], [5.990741, 0.002503, 5.995575], [5.99099, 1.997938, 3.999499], [3.997672, 0.002503, 7.988459], [4.002459, 2.006034, 9.981845], [5.991462, 0.002503, 9.987802], [5.99099, 1.997938, 7.991651], [3.997672, 3.999419, 0.005775], [3.993835, 5.992303, 2.001665], [5.99099, 3.996227, 2.00121], [5.990741, 5.992303, 0.005775], [3.99654, 3.998652, 4.001924], [3.992554, 5.992303, 5.995575], [5.989569, 3.994736, 5.995575], [5.989569, 5.992303, 3.998008], [3.99654, 3.998652, 7.989227], [3.993835, 5.992303, 9.989485], [5.99099, 3.996227, 9.98994], [5.989569, 5.992303, 7.993142], [3.997672, 7.985187, 0.005775], [4.002459, 9.978573, 2.009305], [5.99099, 7.988379, 2.00121], [5.991462, 9.98453, 0.005775], [3.99654, 7.985955, 4.001924], [3.993835, 9.986213, 5.995575], [5.989569, 7.98987, 5.995575], [5.99099, 9.986668, 3.999499], [3.99654, 7.985955, 7.989227], [4.002459, 9.978573, 9.981845], [5.99099, 7.988379, 9.98994], [5.99099, 9.986668, 7.991651], [7.996713, 0.002503, 0.005775], [7.978798, 2.006608, 2.00988], [9.952676, 0.002503, 2.03467], [9.952676, 2.031398, 0.005775], [7.985351, 0.002503, 4.001135], [7.985987, 1.997639, 5.995575], [9.982805, 0.002503, 5.995575], [9.976383, 2.006427, 4.007898], [7.985351, 0.002503, 7.990015], [7.978798, 2.006608, 9.98127], [9.952676, 0.002503, 9.95648], [9.976383, 2.006427, 7.983252], [7.985351, 3.997863, 0.005775], [7.985987, 5.992303, 2.000911], [9.976383, 4.004626, 2.009699], [9.982805, 5.992303, 0.005775], [7.983291, 3.999161, 4.002433], [7.98746, 5.992303, 5.995575], [9.984115, 3.996101, 5.995575], [9.984115, 5.992303, 3.999373], [7.983291, 3.999161, 7.988717], [7.985987, 5.992303, 9.990239], [9.976383, 4.004626, 9.981451], [9.984115, 5.992303, 7.991778], [7.985351, 7.986743, 0.005775], [7.978798, 9.977998, 2.00988], [9.976383, 7.97998, 2.009699], [9.952676, 9.953208, 0.005775], [7.983291, 7.985445, 4.002433], [7.985987, 9.986967, 5.995575], [9.984115, 7.988506, 5.995575], [9.976383, 9.978179, 4.007898], [7.983291, 7.985445, 7.988717], [7.978798, 9.977998, 9.98127], [9.976383, 7.97998, 9.981451], [9.976383, 9.978179, 7.983252]]}}, {"cell": "clean Σ5(210) tilt boundary", "dft_version": "0.2.0", "k_mesh": [6, 6, 3], "energy_eV": -47550.19484533505, "stress_GPa": [[1.1474, -0.0081, -0.0305], [-0.0081, 1.0438, -0.0202], [-0.0305, -0.0202, -0.1638]], "total_site_moment_bohr_magnetons": 0.0, "start_made_by": "relaxation in the learned potential PET-OMat", "start_angstrom": {"symbols": ["Al", "Al", "Al", "Al", "Al", "Al", "Al", "Al", "Al", "Al", "Al", "Al", "Al", "Al", "Al", "Al", "Al", "Al", "Al", "Al", "Al", "Al", "Al", "Al", "Al", "Al", "Al", "Al", "Al", "Al", "Al", "Al", "Al", "Al", "Al", "Al", "Al", "Al", "Al", "Al", "Al", "Al", "Al", "Al", "Al", "Al", "Al", "Al", "Al", "Al", "Al", "Al", "Al", "Al", "Al", "Al", "Al", "Al", "Al", "Al", "Al", "Al", "Al", "Al", "Al", "Al", "Al", "Al", "Al", "Al", "Al", "Al", "Al", "Al", "Al", "Al", "Al", "Al", "Al", "Al", "Al", "Al", "Al", "Al", "Al", "Al", "Al", "Al"], "cell": [[7.9864, 0.0, 0.0], [0.0, 8.929067, 0.0], [1.963323, -0.967316, 20.647925]], "positions": [[3.969121, 7.983656, 16.327994], [3.970422, 5.319845, 17.03033], [1.972177, 7.093885, 17.963649], [1.97211, 4.444408, 18.904418], [3.968736, 6.201106, 19.753597], [9.958331, -0.945847, 20.659217], [2.005004, 1.803582, 0.916911], [4.00163, 3.560279, 1.76609], [4.001562, 0.910802, 2.706859], [2.003317, 2.684842, 3.640178], [2.004619, 0.021032, 4.342514], [1.979569, 6.159783, 15.052795], [3.98274, 8.010216, 13.777139], [1.985715, 0.882248, 13.066823], [1.986866, 7.1207, 12.142896], [3.984285, 0.014464, 11.191094], [7.97837, 6.23461, 10.335254], [1.989455, 7.990224, 9.479414], [3.986874, 0.883988, 8.527612], [3.988024, 7.122439, 7.603685], [1.990999, -0.005528, 6.893369], [3.99417, 1.844905, 5.617713], [5.965721, 3.519122, 16.327994], [5.967022, 0.855312, 17.03033], [3.968777, 2.629352, 17.963649], [3.96871, -0.020125, 18.904418], [5.965336, 1.736572, 19.753597], [3.968531, 3.518686, 20.659217], [4.001604, 6.268115, 0.916911], [5.99823, 8.024813, 1.76609], [5.998162, 5.375336, 2.706859], [3.999917, 7.149376, 3.640178], [4.001219, 4.485565, 4.342514], [3.976169, 1.695249, 15.052795], [5.97934, 3.545683, 13.777139], [3.982315, 5.346782, 13.066823], [3.983466, 2.656167, 12.142896], [5.980885, 4.478997, 11.191094], [1.98857, 1.770077, 10.335254], [3.986055, 3.52569, 9.479414], [5.983474, 5.348521, 8.527612], [5.984624, 2.657906, 7.603685], [3.987599, 4.459005, 6.893369], [5.99077, 6.309438, 5.617713], [7.962321, 7.983656, 16.327994], [7.963622, 5.319845, 17.03033], [5.965377, 7.093885, 17.963649], [5.96531, 4.444408, 18.904418], [7.961936, 6.201106, 19.753597], [5.965131, -0.945847, 20.659217], [5.998204, 1.803582, 0.916911], [7.99483, 3.560279, 1.76609], [7.994762, 0.910802, 2.706859], [5.996517, 2.684842, 3.640178], [5.997819, 0.021032, 4.342514], [5.972769, 6.159783, 15.052795], [7.97594, 8.010216, 13.777139], [5.978915, 0.882248, 13.066823], [5.980066, 7.1207, 12.142896], [7.977485, 0.014464, 11.191094], [3.98517, 6.23461, 10.335254], [5.982655, 7.990224, 9.479414], [7.980074, 0.883988, 8.527612], [7.981224, 7.122439, 7.603685], [5.984199, -0.005528, 6.893369], [7.98737, 1.844905, 5.617713], [1.972521, 3.519122, 16.327994], [1.973822, 0.855312, 17.03033], [7.961977, 2.629352, 17.963649], [7.96191, -0.020125, 18.904418], [1.972136, 1.736572, 19.753597], [7.961731, 3.518686, 20.659217], [7.994804, 6.268115, 0.916911], [2.00503, 8.024813, 1.76609], [2.004962, 5.375336, 2.706859], [7.993117, 7.149376, 3.640178], [7.994419, 4.485565, 4.342514], [7.969369, 1.695249, 15.052795], [1.98614, 3.545683, 13.777139], [7.975515, 5.346782, 13.066823], [7.976666, 2.656167, 12.142896], [1.987685, 4.478997, 11.191094], [5.98177, 1.770077, 10.335254], [7.979255, 3.52569, 9.479414], [1.990274, 5.348521, 8.527612], [1.991424, 2.657906, 7.603685], [7.980799, 4.459005, 6.893369], [1.99757, 6.309438, 5.617713]]}, "relaxed_by_dft_angstrom": {"symbols": ["Al", "Al", "Al", "Al", "Al", "Al", "Al", "Al", "Al", "Al", "Al", "Al", "Al", "Al", "Al", "Al", "Al", "Al", "Al", "Al", "Al", "Al", "Al", "Al", "Al", "Al", "Al", "Al", "Al", "Al", "Al", "Al", "Al", "Al", "Al", "Al", "Al", "Al", "Al", "Al", "Al", "Al", "Al", "Al", "Al", "Al", "Al", "Al", "Al", "Al", "Al", "Al", "Al", "Al", "Al", "Al", "Al", "Al", "Al", "Al", "Al", "Al", "Al", "Al", "Al", "Al", "Al", "Al", "Al", "Al", "Al", "Al", "Al", "Al", "Al", "Al", "Al", "Al", "Al", "Al", "Al", "Al", "Al", "Al", "Al", "Al", "Al", "Al"], "cell": [[7.9864, 0.0, 0.0], [0.0, 8.929067, 0.0], [1.963323, -0.967316, 20.647925]], "positions": [[3.97259, 7.97898, 16.325213], [3.972203, 5.308927, 17.015453], [1.974022, 7.07277, 17.953382], [1.972997, 4.421212, 18.898987], [3.969067, 6.188509, 19.753048], [9.958331, -0.945848, 20.659217], [2.004673, 1.816178, 0.91746], [4.000743, 3.583476, 1.771521], [3.999718, 0.931918, 2.717126], [2.001537, 2.695761, 3.655055], [2.00115, 0.025707, 4.345295], [1.978063, 6.17674, 15.056726], [3.980667, 8.007582, 13.782592], [1.9841, 0.87279, 13.089037], [1.985766, 7.104908, 12.143829], [3.983712, 0.001213, 11.19996], [7.97837, 6.234611, 10.335254], [1.990027, 8.003474, 9.470548], [3.987973, 0.89978, 8.526679], [3.98964, 7.131898, 7.581471], [1.993072, -0.002894, 6.887916], [3.995676, 1.827947, 5.613782], [5.96919, 3.514447, 16.325213], [5.968803, 0.844393, 17.015453], [3.970622, 2.608236, 17.953382], [3.969597, -0.043322, 18.898987], [5.965667, 1.723976, 19.753048], [3.968531, 3.518686, 20.659217], [4.001273, 6.280712, 0.91746], [5.997343, 8.04801, 1.771521], [5.996318, 5.396451, 2.717126], [3.998137, 7.160294, 3.655055], [3.99775, 4.490241, 4.345295], [3.974663, 1.712207, 15.056726], [5.977267, 3.543048, 13.782592], [3.9807, 5.337323, 13.089037], [3.982366, 2.640374, 12.143829], [5.980312, 4.465747, 11.19996], [1.98857, 1.770077, 10.335254], [3.986627, 3.538941, 9.470548], [5.984573, 5.364313, 8.526679], [5.98624, 2.667364, 7.581471], [3.989672, 4.461639, 6.887916], [5.992276, 6.292481, 5.613782], [7.96579, 7.97898, 16.325213], [7.965403, 5.308927, 17.015453], [5.967222, 7.07277, 17.953382], [5.966197, 4.421212, 18.898987], [7.962267, 6.188509, 19.753048], [5.965131, -0.945848, 20.659217], [5.997873, 1.816178, 0.91746], [7.993943, 3.583476, 1.771521], [7.992918, 0.931918, 2.717126], [5.994737, 2.695761, 3.655055], [5.99435, 0.025707, 4.345295], [5.971263, 6.17674, 15.056726], [7.973867, 8.007582, 13.782592], [5.9773, 0.87279, 13.089037], [5.978966, 7.104908, 12.143829], [7.976912, 0.001213, 11.19996], [3.98517, 6.234611, 10.335254], [5.983227, 8.003474, 9.470548], [7.981173, 0.89978, 8.526679], [7.98284, 7.131898, 7.581471], [5.986272, -0.002894, 6.887916], [7.988876, 1.827947, 5.613782], [1.97599, 3.514447, 16.325213], [1.975603, 0.844393, 17.015453], [7.963822, 2.608236, 17.953382], [7.962797, -0.043322, 18.898987], [1.972467, 1.723976, 19.753048], [7.961731, 3.518686, 20.659217], [7.994473, 6.280712, 0.91746], [2.004143, 8.04801, 1.771521], [2.003118, 5.396451, 2.717126], [7.991337, 7.160294, 3.655055], [7.99095, 4.490241, 4.345295], [7.967863, 1.712207, 15.056726], [1.984067, 3.543048, 13.782592], [7.9739, 5.337323, 13.089037], [7.975566, 2.640374, 12.143829], [1.987112, 4.465747, 11.19996], [5.98177, 1.770077, 10.335254], [7.979827, 3.538941, 9.470548], [1.991373, 5.364313, 8.526679], [1.99304, 2.667364, 7.581471], [7.982872, 4.461639, 6.887916], [1.999076, 6.292481, 5.613782]]}}, {"cell": "Σ5(210) tilt boundary with one Se", "site": "in place of one Al, 1.4 Å from site 1, with like sites only 2.54 Å apart, 4 neighbours at 2.40–2.62 Å and the next at 3.31", "energy_from_the_grain_eV": -1.217, "k_mesh": [6, 6, 3], "energy_eV": -52488.16709580494, "stress_GPa": [[0.5369, -0.0008, -0.0179], [-0.0008, 0.3011, 0.1502], [-0.0179, 0.1502, -0.8892]], "total_site_moment_bohr_magnetons": 0.0, "start_made_by": "relaxation in the learned potential PET-OMat", "start_angstrom": {"symbols": ["Al", "Al", "Al", "Al", "Al", "Al", "Al", "Al", "Al", "Al", "Al", "Al", "Se", "Al", "Al", "Al", "Al", "Al", "Al", "Al", "Al", "Al", "Al", "Al", "Al", "Al", "Al", "Al", "Al", "Al", "Al", "Al", "Al", "Al", "Al", "Al", "Al", "Al", "Al", "Al", "Al", "Al", "Al", "Al", "Al", "Al", "Al", "Al", "Al", "Al", "Al", "Al", "Al", "Al", "Al", "Al", "Al", "Al", "Al", "Al", "Al", "Al", "Al", "Al", "Al", "Al", "Al", "Al", "Al", "Al", "Al", "Al", "Al", "Al", "Al", "Al", "Al", "Al", "Al", "Al", "Al", "Al", "Al", "Al", "Al", "Al", "Al", "Al"], "cell": [[7.9864, 0.0, 0.0], [0.0, 8.929067, 0.0], [1.963323, -0.967316, 20.647925]], "positions": [[3.971937, 7.682566, 16.3844], [3.973861, 5.120965, 16.932789], [1.952468, 7.010853, 17.97882], [2.008814, 4.357424, 18.913893], [3.970668, 6.138613, 19.735132], [9.969391, -0.995058, 20.66932], [2.007008, 1.764235, 0.922668], [4.005348, 3.538817, 1.784331], [4.00086, 0.890874, 2.726], [2.002518, 2.65477, 3.653568], [1.997998, -0.013672, 4.342764], [1.831734, 6.077323, 15.074922], [3.981626, 9.02454, 14.404711], [1.91864, 0.906547, 12.985151], [2.027655, 7.14885, 12.170329], [3.982543, 0.03955, 11.221197], [7.978087, 6.283889, 10.322927], [1.995499, 8.024894, 9.446741], [3.986664, 0.918571, 8.533745], [3.988626, 7.139982, 7.572852], [2.008849, 0.011998, 6.880775], [3.990763, 1.816645, 5.611187], [6.130234, 3.470609, 16.336318], [5.984096, 0.791564, 17.059758], [3.97311, 2.520731, 17.936523], [3.972159, -0.104969, 18.860793], [5.948213, 1.667581, 19.779007], [3.970901, 3.470483, 20.679062], [4.00179, 6.236494, 0.931208], [5.99848, 8.008383, 1.788718], [5.995511, 5.357863, 2.738309], [3.996434, 7.125786, 3.658604], [3.988092, 4.456964, 4.347898], [3.973088, 2.49164, 15.112819], [6.07352, 3.556332, 13.75136], [3.976981, 5.43611, 13.244545], [3.980479, 2.725516, 12.152013], [5.949402, 4.509051, 11.18756], [1.997543, 1.814191, 10.277501], [3.98622, 3.574256, 9.450701], [5.980102, 5.393114, 8.517571], [5.98243, 2.690556, 7.546073], [3.988654, 4.478811, 6.884491], [5.987428, 6.283199, 5.610221], [7.96634, 7.953259, 16.320466], [7.96763, 5.300436, 17.126231], [5.991381, 7.010174, 17.976317], [5.934863, 4.358342, 18.91329], [7.964228, 6.13414, 19.807199], [5.957482, -0.9952, 20.668137], [5.998956, 1.768009, 0.931764], [7.991844, 3.537351, 1.782107], [7.992455, 0.890774, 2.723913], [5.993724, 2.664163, 3.670225], [5.995146, -0.005709, 4.348049], [6.115239, 6.074952, 15.07422], [7.970503, 8.010643, 13.761896], [6.042786, 0.906472, 12.979582], [5.932235, 7.146176, 12.169513], [7.977318, 0.022641, 11.110477], [3.983601, 6.288503, 10.370885], [5.976872, 8.023144, 9.447583], [7.980577, 0.942715, 8.468529], [7.982067, 7.1651, 7.565374], [5.967801, 0.010476, 6.883841], [7.990376, 1.819472, 5.607923], [1.82179, 3.470316, 16.335302], [1.962549, 0.791129, 17.057611], [7.966701, 2.550401, 18.062146], [7.964953, -0.104414, 18.926088], [1.99571, 1.666144, 19.777533], [7.963613, 3.477188, 20.691225], [7.996941, 6.23584, 0.932021], [2.005351, 8.003138, 1.768809], [2.004193, 5.356774, 2.715578], [7.992601, 7.123715, 3.658797], [7.998647, 4.454636, 4.342695], [7.966262, 1.619833, 15.036631], [1.880285, 3.559991, 13.750861], [7.970249, 5.367481, 12.982533], [7.973971, 2.684515, 12.004575], [2.016052, 4.510591, 11.187836], [5.971065, 1.813656, 10.275132], [7.979514, 3.599337, 9.421492], [1.993886, 5.394327, 8.517133], [1.995415, 2.691882, 7.54984], [7.981107, 4.500582, 6.874636], [1.999778, 6.284734, 5.612181]]}, "relaxed_by_dft_angstrom": {"symbols": ["Al", "Al", "Al", "Al", "Al", "Al", "Al", "Al", "Al", "Al", "Al", "Al", "Se", "Al", "Al", "Al", "Al", "Al", "Al", "Al", "Al", "Al", "Al", "Al", "Al", "Al", "Al", "Al", "Al", "Al", "Al", "Al", "Al", "Al", "Al", "Al", "Al", "Al", "Al", "Al", "Al", "Al", "Al", "Al", "Al", "Al", "Al", "Al", "Al", "Al", "Al", "Al", "Al", "Al", "Al", "Al", "Al", "Al", "Al", "Al", "Al", "Al", "Al", "Al", "Al", "Al", "Al", "Al", "Al", "Al", "Al", "Al", "Al", "Al", "Al", "Al", "Al", "Al", "Al", "Al", "Al", "Al", "Al", "Al", "Al", "Al", "Al", "Al"], "cell": [[7.9864, 0.0, 0.0], [0.0, 8.929067, 0.0], [1.963323, -0.967316, 20.647925]], "positions": [[3.970596, 7.665582, 16.332618], [3.974059, 5.122921, 16.969444], [1.966405, 7.006778, 17.976785], [1.994923, 4.355809, 18.928506], [3.969438, 6.136132, 19.745576], [9.96978, -1.001615, 20.671531], [2.006717, 1.754857, 0.932006], [4.002482, 3.531606, 1.791406], [4.003604, 0.889695, 2.723343], [2.001722, 2.659742, 3.65715], [2.002569, -0.008375, 4.336067], [1.822717, 6.05879, 15.07785], [3.982013, 9.195373, 14.485753], [1.944852, 0.896714, 12.959974], [2.027763, 7.147228, 12.144965], [3.982239, 0.032927, 11.18473], [7.977785, 6.277766, 10.32261], [1.993216, 8.015807, 9.441648], [3.985268, 0.908386, 8.515315], [3.98798, 7.135676, 7.563382], [1.998355, 0.011324, 6.874538], [3.991493, 1.824702, 5.601929], [6.15312, 3.463551, 16.34931], [6.011227, 0.789513, 17.107297], [3.970628, 2.533768, 17.947047], [3.970634, -0.111953, 18.850806], [5.945951, 1.662491, 19.796213], [3.969971, 3.464017, 20.685197], [3.998515, 6.226892, 0.938207], [5.997798, 8.00357, 1.785613], [5.996755, 5.357774, 2.737421], [3.997004, 7.127474, 3.653696], [3.993531, 4.456734, 4.347159], [3.976117, 2.640485, 15.121006], [6.098353, 3.560332, 13.741694], [3.980541, 5.440721, 13.215003], [3.982582, 2.765001, 12.134771], [5.963392, 4.515792, 11.17226], [1.998574, 1.807904, 10.271392], [3.986307, 3.56461, 9.447496], [5.982175, 5.38517, 8.503756], [5.980877, 2.682726, 7.554269], [3.987901, 4.476904, 6.882002], [5.985488, 6.287523, 5.60347], [7.962986, 7.938343, 16.318263], [7.965078, 5.297721, 17.139949], [5.975108, 7.007879, 17.975794], [5.945708, 4.355984, 18.926316], [7.962647, 6.13244, 19.806956], [5.955568, -1.003084, 20.668875], [5.996946, 1.758459, 0.93015], [7.993095, 3.529903, 1.78683], [7.991333, 0.890379, 2.721688], [5.996382, 2.666405, 3.665122], [5.998607, -0.001834, 4.343238], [6.128013, 6.059058, 15.076932], [7.976017, 8.02104, 13.753644], [6.020556, 0.896737, 12.960135], [5.938024, 7.147633, 12.145729], [7.977471, 0.017594, 11.112871], [3.983762, 6.271454, 10.330307], [5.97653, 8.015597, 9.444235], [7.979183, 0.926637, 8.472464], [7.979968, 7.155726, 7.580369], [5.975908, 0.012242, 6.877997], [7.988893, 1.828131, 5.601986], [1.79462, 3.463033, 16.349893], [1.931497, 0.787161, 17.107292], [7.965363, 2.546834, 18.095161], [7.963851, -0.122129, 18.937587], [1.995103, 1.660895, 19.796634], [7.961513, 3.471585, 20.702493], [7.998219, 6.228623, 0.939127], [2.004376, 7.995666, 1.768086], [2.004554, 5.352706, 2.721378], [7.995079, 7.129392, 3.653813], [7.99932, 4.46291, 4.344596], [7.969786, 1.611424, 15.037074], [1.861618, 3.561337, 13.74176], [7.974437, 5.371068, 12.975763], [7.976131, 2.65682, 12.005088], [2.002733, 4.515089, 11.171353], [5.969649, 1.808135, 10.272952], [7.97784, 3.580134, 9.428139], [1.989444, 5.384657, 8.502884], [1.992656, 2.682282, 7.55415], [7.979746, 4.492993, 6.874785], [2.001748, 6.291385, 5.605386]]}}, {"cell": "Σ5(210) tilt boundary with one Se", "site": "in place of one Al, 1.4 Å from site 1, with like sites only 2.54 Å apart, 4 neighbours at 2.39–2.62 Å and the next at 3.30", "energy_from_the_grain_eV": -1.126, "k_mesh": [6, 6, 3], "energy_eV": -52488.0749512351, "stress_GPa": [[0.538, 0.0029, -0.026], [0.0029, 0.321, -0.2546], [-0.026, -0.2546, -0.9143]], "total_site_moment_bohr_magnetons": 0.0, "start_made_by": "relaxation in the learned potential PET-OMat", "start_angstrom": {"symbols": ["Al", "Al", "Al", "Al", "Al", "Al", "Al", "Al", "Al", "Al", "Al", "Al", "Al", "Al", "Al", "Al", "Al", "Al", "Al", "Al", "Al", "Al", "Al", "Al", "Al", "Al", "Al", "Al", "Al", "Al", "Al", "Al", "Al", "Al", "Al", "Al", "Al", "Al", "Al", "Al", "Al", "Al", "Al", "Al", "Al", "Al", "Al", "Al", "Al", "Al", "Al", "Al", "Al", "Al", "Se", "Al", "Al", "Al", "Al", "Al", "Al", "Al", "Al", "Al", "Al", "Al", "Al", "Al", "Al", "Al", "Al", "Al", "Al", "Al", "Al", "Al", "Al", "Al", "Al", "Al", "Al", "Al", "Al", "Al", "Al", "Al", "Al", "Al"], "cell": [[7.9864, 0.0, 0.0], [0.0, 8.929067, 0.0], [1.963323, -0.967316, 20.647925]], "positions": [[3.970431, 7.973957, 16.324405], [3.971298, 5.298381, 16.993035], [1.969408, 7.060168, 17.943559], [1.966531, 4.402107, 18.876269], [3.966665, 6.154482, 19.705837], [9.950382, -0.966271, 20.635861], [2.002381, 1.768962, 0.910606], [4.029847, 3.535268, 1.758474], [4.039373, 0.887118, 2.749146], [1.996397, 2.658782, 3.554142], [1.993159, 0.017613, 4.32889], [1.974124, 6.207527, 15.064934], [3.988945, 8.068831, 13.788938], [1.986216, 0.927803, 13.110977], [1.98982, 7.173624, 12.161542], [4.000755, 0.067397, 11.20898], [7.967938, 6.310348, 10.361051], [1.995884, 8.083444, 9.499798], [3.967194, 0.982008, 8.551698], [3.977512, 7.201793, 7.625371], [1.998248, 0.043031, 6.886438], [3.855623, 1.932623, 5.629201], [5.970839, 3.510129, 16.314832], [5.968282, 0.839018, 17.001937], [3.969875, 2.587364, 17.930697], [3.967999, -0.058739, 18.887263], [5.969636, 1.697331, 19.73855], [3.965717, 3.460667, 20.605964], [4.013745, 6.240685, 0.862749], [5.993037, 8.016222, 1.797052], [5.990174, 5.311026, 2.727985], [3.927101, 7.121964, 3.548866], [3.88795, 4.471433, 4.313672], [3.973133, 1.743599, 15.059214], [5.981238, 3.603785, 13.778912], [3.979332, 5.399708, 13.10412], [3.987706, 2.701609, 12.157336], [5.984527, 4.534869, 11.214695], [1.993249, 1.840914, 10.392839], [4.018761, 3.618442, 9.484097], [5.989361, 5.467856, 8.517958], [5.989822, 2.873455, 7.494376], [3.839542, 4.526373, 6.900157], [5.990915, 5.516573, 5.676763], [7.962332, 7.976341, 16.327281], [7.962176, 5.304404, 17.008782], [5.967167, 7.061326, 17.943535], [5.969045, 4.40175, 18.872862], [7.959715, 6.176119, 19.752154], [5.967747, -0.96553, 20.635919], [5.994868, 1.759971, 0.948702], [7.957628, 3.535292, 1.758794], [7.943004, 0.887333, 2.747097], [5.989254, 2.593484, 3.803], [5.986914, -1.01326, 4.980339], [5.972887, 6.210998, 15.057712], [7.972083, 8.068525, 13.790878], [5.979672, 0.934507, 13.08623], [5.983502, 7.173388, 12.14744], [7.969233, 0.066614, 11.209823], [4.005412, 6.309633, 10.362249], [5.98801, 8.081931, 9.434629], [8.01494, 0.982735, 8.554622], [8.003987, 7.203617, 7.627191], [5.99468, 0.312933, 6.963493], [8.127286, 1.934754, 5.630717], [1.96923, 3.508343, 16.325855], [1.972026, 0.837066, 17.004699], [7.959832, 2.594567, 17.946533], [7.960775, -0.054546, 18.891238], [1.964015, 1.696804, 19.739246], [7.958416, 3.483247, 20.637588], [7.974697, 6.240548, 0.864603], [1.999753, 8.028158, 1.690269], [1.998022, 5.344176, 2.568795], [8.052302, 7.121955, 3.549917], [8.087226, 4.472956, 4.314029], [7.96664, 1.743127, 15.060403], [1.987694, 3.600918, 13.793771], [7.980165, 5.399964, 13.099401], [7.978697, 2.701203, 12.157936], [1.991664, 4.525636, 11.230546], [5.986979, 1.842225, 10.312623], [7.957093, 3.619435, 9.484311], [1.996562, 5.443373, 8.631857], [1.997556, 2.696294, 7.682122], [8.142091, 4.527084, 6.901242], [1.997436, 6.392603, 5.597832]]}, "relaxed_by_dft_angstrom": {"symbols": ["Al", "Al", "Al", "Al", "Al", "Al", "Al", "Al", "Al", "Al", "Al", "Al", "Al", "Al", "Al", "Al", "Al", "Al", "Al", "Al", "Al", "Al", "Al", "Al", "Al", "Al", "Al", "Al", "Al", "Al", "Al", "Al", "Al", "Al", "Al", "Al", "Al", "Al", "Al", "Al", "Al", "Al", "Al", "Al", "Al", "Al", "Al", "Al", "Al", "Al", "Al", "Al", "Al", "Al", "Se", "Al", "Al", "Al", "Al", "Al", "Al", "Al", "Al", "Al", "Al", "Al", "Al", "Al", "Al", "Al", "Al", "Al", "Al", "Al", "Al", "Al", "Al", "Al", "Al", "Al", "Al", "Al", "Al", "Al", "Al", "Al", "Al", "Al"], "cell": [[7.9864, 0.0, 0.0], [0.0, 8.929067, 0.0], [1.963323, -0.967316, 20.647925]], "positions": [[3.968423, 7.967208, 16.323505], [3.970169, 5.289925, 16.992424], [1.969809, 7.058997, 17.940635], [1.965482, 4.409951, 18.877272], [3.967572, 6.164928, 19.704776], [9.949957, -0.960793, 20.630263], [2.001768, 1.772827, 0.903818], [4.012557, 3.532492, 1.744543], [4.04069, 0.892262, 2.719132], [2.000513, 2.667202, 3.548253], [2.001472, 0.016128, 4.320545], [1.978151, 6.196742, 15.058707], [3.989066, 8.073697, 13.788154], [1.986994, 0.933126, 13.106111], [1.991346, 7.180192, 12.160451], [4.001773, 0.078211, 11.210206], [7.963327, 6.316914, 10.380785], [1.992356, 8.099925, 9.514582], [3.978606, 0.982681, 8.54588], [3.94564, 7.202165, 7.680026], [1.991587, 0.049718, 6.88604], [3.837914, 1.954083, 5.63402], [5.969173, 3.501445, 16.318492], [5.967801, 0.832014, 16.992078], [3.970452, 2.588447, 17.937336], [3.968296, -0.058204, 18.888458], [5.963863, 1.704918, 19.726576], [3.967225, 3.474725, 20.615533], [4.017481, 6.242459, 0.863717], [5.995376, 8.023271, 1.768023], [5.993159, 5.27053, 2.707321], [3.955595, 7.135874, 3.53189], [3.869712, 4.471496, 4.307247], [3.977785, 1.739531, 15.05672], [5.982419, 3.610066, 13.785389], [3.981247, 5.4053, 13.112844], [3.989275, 2.71097, 12.1652], [5.982876, 4.543349, 11.219713], [1.990863, 1.847582, 10.393396], [4.008944, 3.622422, 9.500013], [5.98531, 5.45625, 8.523622], [5.988698, 2.87336, 7.525639], [3.812081, 4.533095, 6.916659], [5.989885, 5.375182, 5.686501], [7.962499, 7.965067, 16.317981], [7.962996, 5.298148, 17.001622], [5.96571, 7.058858, 17.937509], [5.968589, 4.409332, 18.875396], [7.958202, 6.186796, 19.740056], [5.967254, -0.961249, 20.630341], [5.995232, 1.778584, 0.916078], [7.976053, 3.53458, 1.741954], [7.946922, 0.894579, 2.72099], [5.991453, 2.598348, 3.787755], [5.993548, -1.178452, 5.052873], [5.976386, 6.200708, 15.061533], [7.976433, 8.072602, 13.785351], [5.983538, 0.943249, 13.071557], [5.983211, 7.178756, 12.159], [7.966479, 0.078898, 11.207462], [4.007314, 6.31627, 10.380952], [5.985372, 8.092044, 9.426034], [7.99311, 0.982909, 8.54768], [8.024375, 7.200227, 7.67866], [5.986383, 0.329895, 6.908871], [8.143337, 1.955027, 5.633168], [1.969898, 3.49637, 16.327341], [1.971942, 0.830107, 16.997746], [7.958991, 2.592476, 17.940067], [7.959806, -0.049279, 18.879593], [1.969347, 1.703371, 19.724339], [7.958431, 3.49026, 20.631935], [7.97208, 6.244597, 0.862557], [2.001226, 8.031967, 1.690077], [2.001104, 5.378716, 2.569748], [8.031488, 7.138432, 3.530905], [8.114511, 4.473126, 4.304263], [7.967415, 1.736641, 15.049022], [1.989274, 3.597004, 13.799225], [7.981899, 5.402514, 13.107502], [7.977552, 2.712539, 12.160059], [1.992023, 4.538282, 11.242398], [5.985342, 1.848298, 10.319103], [7.962942, 3.623421, 9.498296], [1.992668, 5.442362, 8.662368], [1.992569, 2.69195, 7.706305], [8.164858, 4.532822, 6.913311], [1.998039, 6.40147, 5.59597]]}}, {"cell": "Σ5(210) tilt boundary with one Se", "site": "interstitial, 7 neighbours at 2.49–2.94 Å and the next at 3.36", "energy_from_the_grain_eV": -1.019, "k_mesh": [6, 6, 3], "energy_eV": -53028.296478591656, "stress_GPa": [[0.2025, 0.0008, -0.0295], [0.0008, -0.4617, -0.0876], [-0.0295, -0.0876, -1.6976]], "total_site_moment_bohr_magnetons": 0.0, "start_made_by": "relaxation in the learned potential PET-OMat", "start_angstrom": {"symbols": ["Al", "Al", "Al", "Al", "Al", "Al", "Al", "Al", "Al", "Al", "Al", "Al", "Al", "Al", "Al", "Al", "Al", "Al", "Al", "Al", "Al", "Al", "Al", "Al", "Al", "Al", "Al", "Al", "Al", "Al", "Al", "Al", "Al", "Al", "Al", "Al", "Al", "Al", "Al", "Al", "Al", "Al", "Al", "Al", "Al", "Al", "Al", "Al", "Al", "Al", "Al", "Al", "Al", "Al", "Al", "Al", "Al", "Al", "Al", "Al", "Al", "Al", "Al", "Al", "Al", "Al", "Al", "Al", "Al", "Al", "Al", "Al", "Al", "Al", "Al", "Al", "Al", "Al", "Al", "Al", "Al", "Al", "Al", "Al", "Al", "Al", "Al", "Al", "Se"], "cell": [[7.9864, 0.0, 0.0], [0.0, 8.929067, 0.0], [1.963323, -0.967316, 20.647925]], "positions": [[3.949871, 8.016309, 16.332003], [3.954488, 5.339084, 16.986342], [1.953714, 7.106882, 17.934329], [1.949755, 4.460468, 18.871113], [3.949826, 6.226724, 19.707075], [9.932116, -0.911771, 20.625028], [1.985307, 1.862085, 0.87406], [3.975318, 3.62453, 1.718759], [3.96959, 0.94836, 2.673872], [1.982877, 2.639803, 3.599932], [1.978973, 0.024592, 4.340463], [1.957028, 6.216239, 15.080589], [3.974041, 8.049658, 13.807062], [1.970824, 0.903691, 13.132139], [1.975115, 7.142432, 12.205789], [3.980826, 0.03055, 11.242683], [7.943057, 6.27052, 10.426762], [1.979663, 8.056412, 9.559121], [3.968033, 0.914729, 8.587791], [3.947896, 7.154931, 7.676919], [1.982611, -0.005718, 6.908245], [3.964367, 1.845067, 5.620597], [5.956875, 3.552261, 16.320064], [5.951624, 0.877725, 16.99294], [3.953825, 2.634193, 17.912307], [3.950713, -0.005664, 18.878255], [5.945903, 1.755855, 19.71668], [3.948974, 3.543941, 20.558627], [4.011378, 6.321761, 0.844719], [5.977014, 8.073858, 1.795486], [5.973657, 5.423897, 2.745941], [3.952511, 7.182962, 3.563543], [3.733664, 4.535424, 4.297339], [3.954112, 1.755726, 15.067328], [5.964817, 3.584949, 13.794], [3.966803, 5.372369, 13.147439], [3.967208, 2.669954, 12.187783], [5.968132, 4.498421, 11.232044], [1.977058, 1.810551, 10.399678], [3.960945, 3.582018, 9.535141], [5.973004, 5.39628, 8.511861], [5.97217, 2.760344, 7.813292], [3.7087, 4.50368, 6.939863], [5.974437, 4.14902, 5.638122], [7.945567, 8.014976, 16.32574], [7.942919, 5.346969, 17.00258], [5.946468, 7.108659, 17.931975], [5.95068, 4.458896, 18.865036], [7.941802, 6.235001, 19.723003], [5.95187, -0.912109, 20.624684], [5.977942, 1.82261, 0.842924], [7.979252, 3.62558, 1.719395], [7.982607, 0.950511, 2.67287], [5.974086, 2.77198, 3.454818], [5.975125, 0.252689, 4.309863], [5.955668, 6.22688, 15.066875], [7.955867, 8.047664, 13.802446], [5.964056, 0.905233, 13.141511], [5.966386, 7.144641, 12.17595], [7.957038, 0.029956, 11.240104], [3.998137, 6.270625, 10.42627], [5.972327, 8.028792, 9.448169], [7.979616, 0.916745, 8.587395], [8.002776, 7.155761, 7.682114], [5.976884, 0.269164, 6.932225], [7.989463, 1.844435, 5.619703], [1.945351, 3.550995, 16.341186], [1.952825, 0.87699, 17.0022], [7.939681, 2.642387, 17.945486], [7.94282, -0.010234, 18.865695], [1.95266, 1.756651, 19.71822], [7.941504, 3.55206, 20.632932], [7.944404, 6.322782, 0.845848], [1.984211, 8.101978, 1.700156], [1.982295, 5.453452, 2.493846], [7.99767, 7.182552, 3.559891], [8.208207, 4.533658, 4.297474], [7.952993, 1.751616, 15.071605], [1.970945, 3.567294, 13.823527], [7.961142, 5.371058, 13.143654], [7.96626, 2.668312, 12.188089], [1.975434, 4.495551, 11.313126], [5.969798, 1.77838, 10.430368], [7.981365, 3.582303, 9.535744], [1.980479, 5.43133, 8.765679], [1.981401, 2.600671, 7.658753], [8.239394, 4.504022, 6.941064], [1.977606, 6.401016, 5.609034], [5.965979, 7.016387, 5.66539]]}, "relaxed_by_dft_angstrom": {"symbols": ["Al", "Al", "Al", "Al", "Al", "Al", "Al", "Al", "Al", "Al", "Al", "Al", "Al", "Al", "Al", "Al", "Al", "Al", "Al", "Al", "Al", "Al", "Al", "Al", "Al", "Al", "Al", "Al", "Al", "Al", "Al", "Al", "Al", "Al", "Al", "Al", "Al", "Al", "Al", "Al", "Al", "Al", "Al", "Al", "Al", "Al", "Al", "Al", "Al", "Al", "Al", "Al", "Al", "Al", "Al", "Al", "Al", "Al", "Al", "Al", "Al", "Al", "Al", "Al", "Al", "Al", "Al", "Al", "Al", "Al", "Al", "Al", "Al", "Al", "Al", "Al", "Al", "Al", "Al", "Al", "Al", "Al", "Al", "Al", "Al", "Al", "Al", "Al", "Se"], "cell": [[7.9864, 0.0, 0.0], [0.0, 8.929067, 0.0], [1.963323, -0.967316, 20.647925]], "positions": [[3.950539, 8.008059, 16.332471], [3.955366, 5.333724, 16.992242], [1.954394, 7.099985, 17.932803], [1.949764, 4.461443, 18.871453], [3.95126, 6.228734, 19.712055], [9.934376, -0.917197, 20.620063], [1.985498, 1.85057, 0.865699], [3.972031, 3.614267, 1.707715], [3.971481, 0.943218, 2.664886], [1.983493, 2.64875, 3.581737], [1.984924, 0.035098, 4.340187], [1.960006, 6.202971, 15.070534], [3.96939, 8.045175, 13.808071], [1.971003, 0.906904, 13.12678], [1.973834, 7.145262, 12.201842], [3.976845, 0.033009, 11.246042], [7.944498, 6.269081, 10.430097], [1.97546, 8.049358, 9.555202], [3.963543, 0.916109, 8.58711], [3.938624, 7.150308, 7.705594], [1.976202, 0.004477, 6.908591], [4.007982, 1.900004, 5.618382], [5.954708, 3.540152, 16.323], [5.950903, 0.869769, 16.994543], [3.954839, 2.6322, 17.918191], [3.951717, -0.007389, 18.876089], [5.946153, 1.757075, 19.710459], [3.950301, 3.541405, 20.571779], [4.005102, 6.312019, 0.843005], [5.97752, 8.071563, 1.773487], [5.976565, 5.399282, 2.710816], [3.94454, 7.178399, 3.547723], [3.739672, 4.52957, 4.295761], [3.956239, 1.748558, 15.064282], [5.966234, 3.573406, 13.799094], [3.967781, 5.370856, 13.143048], [3.966477, 2.670812, 12.199784], [5.966408, 4.502741, 11.244389], [1.975614, 1.808228, 10.405837], [3.959612, 3.574556, 9.549509], [5.969558, 5.376021, 8.553553], [5.9705, 2.763879, 7.801298], [3.728029, 4.500414, 6.949826], [5.972972, 4.250065, 5.627053], [7.947825, 8.009192, 16.324971], [7.945211, 5.340343, 16.992179], [5.948235, 7.102524, 17.931505], [5.95174, 4.461027, 18.865047], [7.942038, 6.22942, 19.715826], [5.950202, -0.916675, 20.621135], [5.979432, 1.824217, 0.844185], [7.983561, 3.614752, 1.707537], [7.984277, 0.943957, 2.664493], [5.976462, 2.774304, 3.453012], [5.978796, 0.265779, 4.303249], [5.961344, 6.210962, 15.072939], [7.961164, 8.043098, 13.802313], [5.964823, 0.901363, 13.127983], [5.965956, 7.138391, 12.192306], [7.958177, 0.033306, 11.246183], [3.992405, 6.268341, 10.428239], [5.969034, 8.036283, 9.482046], [7.977304, 0.917499, 8.589616], [8.001404, 7.150242, 7.707133], [5.973002, 0.271227, 6.945655], [7.942286, 1.898658, 5.620162], [1.951521, 3.538883, 16.340722], [1.955235, 0.86992, 17.002466], [7.94217, 2.639681, 17.93992], [7.94394, -0.010317, 18.869376], [1.954565, 1.756462, 19.710355], [7.94225, 3.549408, 20.623452], [7.950733, 6.312667, 0.845212], [1.984952, 8.088533, 1.704078], [1.984046, 5.443835, 2.507586], [8.008933, 7.180294, 3.547185], [8.209761, 4.530306, 4.295601], [7.957138, 1.741106, 15.067528], [1.970774, 3.566364, 13.822951], [7.96189, 5.370121, 13.14026], [7.966475, 2.671805, 12.196109], [1.974493, 4.499159, 11.300305], [5.967681, 1.785406, 10.425905], [7.979184, 3.575721, 9.548784], [1.976533, 5.416021, 8.742259], [1.977237, 2.615323, 7.671559], [8.21478, 4.500929, 6.949486], [1.978189, 6.415124, 5.625504], [5.960663, 7.074123, 5.651341]]}}, {"cell": "Σ5(210) tilt boundary with one Se", "site": "in place of one Al, 0.6 Å from site 3, 7 neighbours at 2.62–3.02 Å and the next at 3.32", "energy_from_the_grain_eV": -0.852, "k_mesh": [6, 6, 3], "energy_eV": -52487.80930483563, "stress_GPa": [[0.9904, 0.0069, -0.0226], [0.0069, 0.6348, 0.1453], [-0.0226, 0.1453, -0.7775]], "total_site_moment_bohr_magnetons": 0.0, "start_made_by": "relaxation in the learned potential PET-OMat", "start_angstrom": {"symbols": ["Al", "Al", "Al", "Al", "Al", "Al", "Al", "Al", "Al", "Al", "Al", "Al", "Al", "Al", "Al", "Al", "Al", "Al", "Al", "Al", "Al", "Al", "Al", "Se", "Al", "Al", "Al", "Al", "Al", "Al", "Al", "Al", "Al", "Al", "Al", "Al", "Al", "Al", "Al", "Al", "Al", "Al", "Al", "Al", "Al", "Al", "Al", "Al", "Al", "Al", "Al", "Al", "Al", "Al", "Al", "Al", "Al", "Al", "Al", "Al", "Al", "Al", "Al", "Al", "Al", "Al", "Al", "Al", "Al", "Al", "Al", "Al", "Al", "Al", "Al", "Al", "Al", "Al", "Al", "Al", "Al", "Al", "Al", "Al", "Al", "Al", "Al", "Al"], "cell": [[7.9864, 0.0, 0.0], [0.0, 8.929067, 0.0], [1.963323, -0.967316, 20.647925]], "positions": [[3.988102, 7.963436, 16.356107], [3.938102, 5.282725, 17.033957], [1.973153, 7.032004, 17.978618], [1.973698, 4.369872, 18.914781], [3.969302, 6.143261, 19.780468], [9.958186, -0.97452, 20.675118], [1.997364, 1.790112, 0.952218], [4.00008, 3.558762, 1.79207], [3.997937, 0.906717, 2.738543], [2.000986, 2.675626, 3.674444], [1.997737, 0.0065, 4.364661], [1.975761, 6.174352, 15.072868], [3.969291, 8.049236, 13.801025], [1.985614, 0.903426, 13.019668], [1.987337, 7.13533, 12.154973], [3.98931, 0.025912, 11.196025], [7.976775, 6.263292, 10.338911], [1.991431, 8.026532, 9.478389], [3.989987, 0.922601, 8.532318], [3.990323, 7.152181, 7.586051], [1.993482, 0.013734, 6.901911], [3.993523, 1.823932, 5.628467], [5.962084, 3.60759, 16.326609], [5.985449, 0.938428, 16.505177], [3.966147, 2.574261, 17.995105], [3.965823, -0.08044, 18.928761], [5.964968, 1.686516, 19.792871], [3.96318, 3.499866, 20.700842], [4.001002, 6.260848, 0.943048], [5.990061, 8.027243, 1.792661], [5.993108, 5.376714, 2.742119], [3.996686, 7.140565, 3.679057], [3.995319, 4.470667, 4.365426], [3.891411, 1.779331, 14.967213], [5.979875, 3.56905, 13.788157], [3.987297, 5.38162, 13.098788], [3.982973, 2.68542, 12.128936], [5.981419, 4.501125, 11.214351], [1.990287, 1.80365, 10.315838], [3.99219, 3.566998, 9.471054], [5.985452, 5.386814, 8.536531], [5.986898, 2.686706, 7.585106], [3.990146, 4.480889, 6.902213], [5.990246, 6.290832, 5.635239], [7.950395, 7.959188, 16.356548], [7.992917, 5.278624, 17.033792], [5.965363, 6.99088, 17.993666], [5.965776, 4.34339, 18.91686], [7.962008, 6.141697, 19.779933], [5.964722, -0.967116, 20.65904], [6.004128, 1.79079, 0.953243], [7.994131, 3.563582, 1.809557], [7.991006, 0.905017, 2.734106], [5.992066, 2.67558, 3.675298], [5.992397, 0.005711, 4.364681], [5.97044, 6.251076, 15.066322], [7.987261, 8.047808, 13.800083], [5.977886, 0.901092, 13.067346], [5.979513, 7.143937, 12.156856], [7.973791, 0.025182, 11.195764], [3.989255, 6.263627, 10.340245], [5.984668, 8.023855, 9.471816], [7.980926, 0.922436, 8.532156], [7.983324, 7.151009, 7.584138], [5.986229, 0.015018, 6.90109], [7.987966, 1.824385, 5.631693], [1.971432, 3.472899, 16.323967], [1.975295, 0.818011, 17.035789], [7.965168, 2.573302, 17.999058], [7.965894, -0.082103, 18.930085], [1.972178, 1.702146, 19.798717], [7.967263, 3.499603, 20.702044], [7.993965, 6.26368, 0.938676], [2.01018, 8.026882, 1.793146], [2.003734, 5.376611, 2.741859], [7.989635, 7.141979, 3.673658], [7.988503, 4.47391, 4.363459], [8.055975, 1.775001, 14.960895], [1.983909, 3.609908, 13.762986], [7.96811, 5.382508, 13.095246], [7.978113, 2.684998, 12.126634], [1.989351, 4.502709, 11.192861], [5.982626, 1.799043, 10.338648], [7.977662, 3.566967, 9.471062], [1.992037, 5.391233, 8.532785], [1.99406, 2.688256, 7.581179], [7.982442, 4.479761, 6.900694], [1.997289, 6.29149, 5.633072]]}, "relaxed_by_dft_angstrom": {"symbols": ["Al", "Al", "Al", "Al", "Al", "Al", "Al", "Al", "Al", "Al", "Al", "Al", "Al", "Al", "Al", "Al", "Al", "Al", "Al", "Al", "Al", "Al", "Al", "Se", "Al", "Al", "Al", "Al", "Al", "Al", "Al", "Al", "Al", "Al", "Al", "Al", "Al", "Al", "Al", "Al", "Al", "Al", "Al", "Al", "Al", "Al", "Al", "Al", "Al", "Al", "Al", "Al", "Al", "Al", "Al", "Al", "Al", "Al", "Al", "Al", "Al", "Al", "Al", "Al", "Al", "Al", "Al", "Al", "Al", "Al", "Al", "Al", "Al", "Al", "Al", "Al", "Al", "Al", "Al", "Al", "Al", "Al", "Al", "Al", "Al", "Al", "Al", "Al"], "cell": [[7.9864, 0.0, 0.0], [0.0, 8.929067, 0.0], [1.963323, -0.967316, 20.647925]], "positions": [[4.001754, 7.945918, 16.367132], [3.94206, 5.271638, 17.046216], [1.971756, 7.030918, 17.987056], [1.970189, 4.375539, 18.920012], [3.963301, 6.147377, 19.794337], [9.956288, -0.972063, 20.679054], [1.995971, 1.775677, 0.965734], [3.998879, 3.544236, 1.793899], [3.999575, 0.904702, 2.746805], [2.001449, 2.678823, 3.677252], [1.997989, 0.009681, 4.371528], [1.980248, 6.148994, 15.095696], [3.975531, 8.053748, 13.80323], [1.988923, 0.917801, 12.997576], [1.989728, 7.143873, 12.167406], [3.985815, 0.028034, 11.182243], [7.975292, 6.26334, 10.341511], [1.989056, 8.023226, 9.484091], [3.990751, 0.920802, 8.525145], [3.986741, 7.150042, 7.598374], [1.992334, 0.016887, 6.908587], [3.995491, 1.833289, 5.629347], [5.962222, 3.609598, 16.314765], [5.979359, 0.991062, 16.444381], [3.955969, 2.587872, 18.027469], [3.957652, -0.077987, 18.944793], [5.963403, 1.689189, 19.818074], [3.960118, 3.498858, 20.708052], [3.999002, 6.240228, 0.952478], [5.991751, 8.017685, 1.797613], [5.994579, 5.370201, 2.738862], [3.998963, 7.147013, 3.679933], [4.00011, 4.480453, 4.366906], [3.892275, 1.774551, 14.932977], [5.981482, 3.586911, 13.767043], [3.98379, 5.387196, 13.079166], [3.982915, 2.68729, 12.120282], [5.98126, 4.499445, 11.199859], [1.988885, 1.8057, 10.305209], [3.991169, 3.563792, 9.469787], [5.983013, 5.38683, 8.524273], [5.985748, 2.688898, 7.577987], [3.982538, 4.48518, 6.902315], [5.989172, 6.302667, 5.640861], [7.934666, 7.945128, 16.367392], [7.989869, 5.269895, 17.042883], [5.964677, 6.994432, 18.01044], [5.964736, 4.372002, 18.926725], [7.965282, 6.147456, 19.792111], [5.964076, -0.984954, 20.679915], [6.003419, 1.776303, 0.965217], [7.992041, 3.554686, 1.804479], [7.993602, 0.90357, 2.73848], [5.996239, 2.679879, 3.67411], [6.000642, 0.010624, 4.365677], [5.973249, 6.206242, 15.062768], [7.988214, 8.052629, 13.804229], [5.982178, 0.906319, 13.014979], [5.981843, 7.147134, 12.152419], [7.97802, 0.028925, 11.1856], [3.989528, 6.262793, 10.336426], [5.983435, 8.021939, 9.47217], [7.975356, 0.921388, 8.524967], [7.98204, 7.151063, 7.596527], [5.982946, 0.018282, 6.900241], [7.986724, 1.835385, 5.629723], [1.9732, 3.453462, 16.329869], [1.976744, 0.80349, 17.01856], [7.971553, 2.587215, 18.02141], [7.972249, -0.077933, 18.944003], [1.96967, 1.697373, 19.800302], [7.965406, 3.498105, 20.705626], [7.992525, 6.258925, 0.934228], [2.00722, 8.018739, 1.801239], [2.004613, 5.370311, 2.742173], [7.990648, 7.142259, 3.666466], [7.991768, 4.477261, 4.36226], [8.061009, 1.769261, 14.925331], [1.987542, 3.601743, 13.76536], [7.976325, 5.388458, 13.079793], [7.982041, 2.689941, 12.118515], [1.990028, 4.507312, 11.190147], [5.983132, 1.79857, 10.323011], [7.974041, 3.566103, 9.47116], [1.989664, 5.389024, 8.538054], [1.990044, 2.687211, 7.587668], [7.985265, 4.487997, 6.90044], [1.998522, 6.304216, 5.639036]]}}, {"cell": "clean Σ9(221) tilt boundary", "dft_version": "0.2.0", "k_mesh": [6, 6, 2], "energy_eV": -51873.95274300951, "stress_GPa": [[0.6653, -0.0, -0.0], [-0.0, 0.4298, -0.0756], [-0.0, -0.0756, -0.1205]], "total_site_moment_bohr_magnetons": 0.0, "start_made_by": "relaxation in the learned potential PET-OMat", "start_angstrom": {"symbols": ["Al", "Al", "Al", "Al", "Al", "Al", "Al", "Al", "Al", "Al", "Al", "Al", "Al", "Al", "Al", "Al", "Al", "Al", "Al", "Al", "Al", "Al", "Al", "Al", "Al", "Al", "Al", "Al", "Al", "Al", "Al", "Al", "Al", "Al", "Al", "Al", "Al", "Al", "Al", "Al", "Al", "Al", "Al", "Al", "Al", "Al", "Al", "Al", "Al", "Al", "Al", "Al", "Al", "Al", "Al", "Al", "Al", "Al", "Al", "Al", "Al", "Al", "Al", "Al", "Al", "Al", "Al", "Al", "Al", "Al", "Al", "Al", "Al", "Al", "Al", "Al", "Al", "Al", "Al", "Al", "Al", "Al", "Al", "Al", "Al", "Al", "Al", "Al", "Al", "Al", "Al", "Al", "Al", "Al", "Al", "Al"], "cell": [[8.470856, 0.0, 0.0], [0.0, 8.470856, 0.0], [-0.0, -1.976533, 22.169873]], "positions": [[0.696981, 6.234235, 17.330133], [2.10879, 0.186205, 16.924385], [0.696981, 1.96728, 18.621892], [2.10879, 4.391044, 18.980704], [0.696981, -1.683618, 19.920353], [2.10879, 0.587889, 20.543976], [0.696981, 2.988031, 21.191383], [2.10879, 5.304702, 21.759375], [0.696981, 1.185464, 0.437215], [2.10879, 3.502134, 1.005208], [0.696981, 5.902277, 1.652615], [2.10879, 8.173784, 2.276238], [0.696981, 2.099122, 3.215887], [2.10879, 4.522885, 3.574698], [0.696981, 6.30396, 5.272205], [2.10879, 0.255931, 4.866457], [0.696981, 2.575184, 16.034259], [2.10879, 4.859469, 15.412936], [0.696981, -1.197228, 14.764753], [2.10879, 1.113983, 14.130154], [0.696981, 3.473735, 13.374828], [2.10879, 5.840253, 12.779496], [0.696981, -0.286709, 12.099228], [2.10879, 2.048191, 11.437266], [0.696981, 4.441974, 10.759324], [2.10879, 6.776875, 10.097363], [0.696981, 0.649913, 9.417095], [2.10879, 3.016431, 8.821762], [0.696981, 5.376183, 8.066436], [2.10879, 7.687393, 7.431838], [0.696981, 1.630697, 6.783655], [2.10879, 3.914982, 6.162332], [3.5206, 6.234235, 17.330133], [4.932409, 0.186205, 16.924385], [3.5206, 1.96728, 18.621892], [4.932409, 4.391044, 18.980704], [3.5206, -1.683618, 19.920353], [4.932409, 0.587889, 20.543976], [3.5206, 2.988031, 21.191383], [4.932409, 5.304702, 21.759375], [3.5206, 1.185464, 0.437215], [4.932409, 3.502134, 1.005208], [3.5206, 5.902277, 1.652615], [4.932409, 8.173784, 2.276238], [3.5206, 2.099122, 3.215887], [4.932409, 4.522885, 3.574698], [3.5206, 6.30396, 5.272205], [4.932409, 0.255931, 4.866457], [3.5206, 2.575184, 16.034259], [4.932409, 4.859469, 15.412936], [3.5206, -1.197228, 14.764753], [4.932409, 1.113983, 14.130154], [3.5206, 3.473735, 13.374828], [4.932409, 5.840253, 12.779496], [3.5206, -0.286709, 12.099228], [4.932409, 2.048191, 11.437266], [3.5206, 4.441974, 10.759324], [4.932409, 6.776875, 10.097363], [3.5206, 0.649913, 9.417095], [4.932409, 3.016431, 8.821762], [3.5206, 5.376183, 8.066436], [4.932409, 7.687393, 7.431838], [3.5206, 1.630697, 6.783655], [4.932409, 3.914982, 6.162332], [6.344218, 6.234235, 17.330133], [7.756028, 0.186205, 16.924385], [6.344218, 1.96728, 18.621892], [7.756028, 4.391044, 18.980704], [6.344218, -1.683618, 19.920353], [7.756028, 0.587889, 20.543976], [6.344218, 2.988031, 21.191383], [7.756028, 5.304702, 21.759375], [6.344218, 1.185464, 0.437215], [7.756028, 3.502134, 1.005208], [6.344218, 5.902277, 1.652615], [7.756028, 8.173784, 2.276238], [6.344218, 2.099122, 3.215887], [7.756028, 4.522885, 3.574698], [6.344218, 6.30396, 5.272205], [7.756028, 0.255931, 4.866457], [6.344218, 2.575184, 16.034259], [7.756028, 4.859469, 15.412936], [6.344218, -1.197228, 14.764753], [7.756028, 1.113983, 14.130154], [6.344218, 3.473735, 13.374828], [7.756028, 5.840253, 12.779496], [6.344218, -0.286709, 12.099228], [7.756028, 2.048191, 11.437266], [6.344218, 4.441974, 10.759324], [7.756028, 6.776875, 10.097363], [6.344218, 0.649913, 9.417095], [7.756028, 3.016431, 8.821762], [6.344218, 5.376183, 8.066436], [7.756028, 7.687393, 7.431838], [6.344218, 1.630697, 6.783655], [7.756028, 3.914982, 6.162332]]}, "relaxed_by_dft_angstrom": {"symbols": ["Al", "Al", "Al", "Al", "Al", "Al", "Al", "Al", "Al", "Al", "Al", "Al", "Al", "Al", "Al", "Al", "Al", "Al", "Al", "Al", "Al", "Al", "Al", "Al", "Al", "Al", "Al", "Al", "Al", "Al", "Al", "Al", "Al", "Al", "Al", "Al", "Al", "Al", "Al", "Al", "Al", "Al", "Al", "Al", "Al", "Al", "Al", "Al", "Al", "Al", "Al", "Al", "Al", "Al", "Al", "Al", "Al", "Al", "Al", "Al", "Al", "Al", "Al", "Al", "Al", "Al", "Al", "Al", "Al", "Al", "Al", "Al", "Al", "Al", "Al", "Al", "Al", "Al", "Al", "Al", "Al", "Al", "Al", "Al", "Al", "Al", "Al", "Al", "Al", "Al", "Al", "Al", "Al", "Al", "Al", "Al"], "cell": [[8.470856, 0.0, 0.0], [0.0, 8.470856, 0.0], [0.0, -1.976533, 22.169873]], "positions": [[0.696981, 6.229001, 17.336479], [2.10879, 0.177222, 16.872557], [0.696981, 1.940327, 18.605692], [2.10879, 4.371226, 19.00581], [0.696981, -1.684727, 19.921226], [2.10879, 0.599334, 20.554629], [0.696981, 2.985345, 21.175423], [2.10879, 5.308832, 21.767718], [0.696981, 1.181334, 0.428872], [2.10879, 3.50482, 1.021167], [0.696981, 5.890831, 1.641961], [2.10879, 8.174893, 2.275364], [0.696981, 2.118939, 3.190781], [2.10879, 4.549839, 3.590899], [0.696981, 6.312944, 5.324033], [2.10879, 0.261165, 4.860111], [0.696981, 2.576846, 16.02574], [2.10879, 4.871409, 15.406802], [0.696981, -1.206397, 14.759712], [2.10879, 1.113511, 14.11714], [0.696981, 3.477314, 13.383515], [2.10879, 5.834682, 12.773413], [0.696981, -0.284554, 12.097152], [2.10879, 2.055143, 11.438552], [0.696981, 4.435023, 10.758039], [2.10879, 6.774719, 10.099438], [0.696981, 0.655483, 9.423177], [2.10879, 3.012851, 8.813076], [0.696981, 5.376655, 8.079451], [2.10879, 7.696562, 7.436878], [0.696981, 1.618757, 6.789789], [2.10879, 3.913319, 6.170851], [3.5206, 6.229001, 17.336479], [4.932409, 0.177222, 16.872557], [3.5206, 1.940327, 18.605692], [4.932409, 4.371226, 19.00581], [3.5206, -1.684727, 19.921226], [4.932409, 0.599334, 20.554629], [3.5206, 2.985345, 21.175423], [4.932409, 5.308832, 21.767718], [3.5206, 1.181334, 0.428872], [4.932409, 3.50482, 1.021167], [3.5206, 5.890831, 1.641961], [4.932409, 8.174893, 2.275364], [3.5206, 2.118939, 3.190781], [4.932409, 4.549839, 3.590899], [3.5206, 6.312944, 5.324033], [4.932409, 0.261165, 4.860111], [3.5206, 2.576846, 16.02574], [4.932409, 4.871409, 15.406802], [3.5206, -1.206397, 14.759712], [4.932409, 1.113511, 14.11714], [3.5206, 3.477314, 13.383515], [4.932409, 5.834682, 12.773413], [3.5206, -0.284554, 12.097152], [4.932409, 2.055143, 11.438552], [3.5206, 4.435023, 10.758039], [4.932409, 6.774719, 10.099438], [3.5206, 0.655483, 9.423177], [4.932409, 3.012851, 8.813076], [3.5206, 5.376655, 8.079451], [4.932409, 7.696562, 7.436878], [3.5206, 1.618757, 6.789789], [4.932409, 3.913319, 6.170851], [6.344218, 6.229001, 17.336479], [7.756028, 0.177222, 16.872557], [6.344218, 1.940327, 18.605692], [7.756028, 4.371226, 19.00581], [6.344218, -1.684727, 19.921226], [7.756028, 0.599334, 20.554629], [6.344218, 2.985345, 21.175423], [7.756028, 5.308832, 21.767718], [6.344218, 1.181334, 0.428872], [7.756028, 3.50482, 1.021167], [6.344218, 5.890831, 1.641961], [7.756028, 8.174893, 2.275364], [6.344218, 2.118939, 3.190781], [7.756028, 4.549839, 3.590899], [6.344218, 6.312944, 5.324033], [7.756028, 0.261165, 4.860111], [6.344218, 2.576846, 16.02574], [7.756028, 4.871409, 15.406802], [6.344218, -1.206397, 14.759712], [7.756028, 1.113511, 14.11714], [6.344218, 3.477314, 13.383515], [7.756028, 5.834682, 12.773413], [6.344218, -0.284554, 12.097152], [7.756028, 2.055143, 11.438552], [6.344218, 4.435023, 10.758039], [7.756028, 6.774719, 10.099438], [6.344218, 0.655483, 9.423177], [7.756028, 3.012851, 8.813076], [6.344218, 5.376655, 8.079451], [7.756028, 7.696562, 7.436878], [6.344218, 1.618757, 6.789789], [7.756028, 3.913319, 6.170851]]}}, {"cell": "Σ9(221) tilt boundary with one Se", "site": "interstitial, with like sites only 2.81 Å apart, 4 neighbours at 2.47–2.62 Å and the next at 3.01", "energy_from_the_grain_eV": -1.11, "k_mesh": [6, 6, 2], "energy_eV": -57352.077645975376, "stress_GPa": [[-0.3374, -0.0, -0.0], [-0.0, -1.04, -0.042], [-0.0, -0.042, -2.0544]], "total_site_moment_bohr_magnetons": 0.0, "start_made_by": "relaxation in the learned potential PET-OMat", "start_angstrom": {"symbols": ["Al", "Al", "Al", "Al", "Al", "Al", "Al", "Al", "Al", "Al", "Al", "Al", "Al", "Al", "Al", "Al", "Al", "Al", "Al", "Al", "Al", "Al", "Al", "Al", "Al", "Al", "Al", "Al", "Al", "Al", "Al", "Al", "Al", "Al", "Al", "Al", "Al", "Al", "Al", "Al", "Al", "Al", "Al", "Al", "Al", "Al", "Al", "Al", "Al", "Al", "Al", "Al", "Al", "Al", "Al", "Al", "Al", "Al", "Al", "Al", "Al", "Al", "Al", "Al", "Al", "Al", "Al", "Al", "Al", "Al", "Al", "Al", "Al", "Al", "Al", "Al", "Al", "Al", "Al", "Al", "Al", "Al", "Al", "Al", "Al", "Al", "Al", "Al", "Al", "Al", "Al", "Al", "Al", "Al", "Al", "Al", "Se"], "cell": [[8.470856, 0.0, 0.0], [0.0, 8.470856, 0.0], [0.0, -1.976533, 22.169873]], "positions": [[0.704227, 6.284947, 17.32087], [2.03726, 0.20204, 16.535393], [0.704433, 1.628102, 18.614378], [1.45309, 4.515936, 19.336023], [0.673714, -1.43582, 19.934296], [2.104437, 0.685413, 20.801528], [0.682646, 2.972632, 21.310633], [2.103458, 5.389795, 21.826331], [0.691598, 1.208466, 0.530626], [2.111821, 3.539733, 1.203458], [0.693338, 5.967032, 1.665614], [2.105463, 8.226989, 2.347095], [0.698243, 2.216555, 3.354547], [2.103523, 4.689495, 3.649299], [0.697479, 6.34693, 5.40322], [2.110714, 0.272779, 4.899991], [0.723097, 2.562377, 15.955685], [2.125191, 4.911674, 15.35598], [0.678752, -1.248252, 14.64362], [2.09991, 1.112331, 13.95166], [0.697574, 3.485172, 13.350608], [2.10866, 5.815731, 12.705309], [0.693214, -0.290296, 12.025236], [2.107091, 2.064024, 11.366643], [0.698792, 4.424357, 10.714598], [2.107954, 6.763737, 10.060875], [0.694698, 0.657479, 9.398496], [2.10814, 3.015141, 8.778101], [0.696824, 5.364918, 8.061105], [2.108605, 7.701747, 7.452047], [0.69665, 1.620429, 6.791356], [2.109493, 3.892185, 6.152894], [3.521074, 6.438293, 17.331571], [5.004888, 0.20204, 16.535393], [3.521074, 1.050643, 18.587519], [5.589057, 4.515936, 19.336023], [3.521074, -1.601399, 19.980507], [4.93771, 0.685413, 20.801528], [3.521074, 3.017274, 21.279529], [4.93869, 5.389795, 21.826331], [3.521074, 1.21966, 0.537282], [4.930327, 3.539733, 1.203458], [3.521074, 5.957242, 1.684788], [4.936684, 8.226989, 2.347095], [3.521074, 2.2134, 3.344742], [4.938624, 4.689495, 3.649299], [3.521074, 6.345296, 5.398423], [4.931434, 0.272779, 4.899991], [3.521074, 2.527874, 15.894301], [4.916956, 4.911674, 15.35598], [3.521074, -1.214147, 14.647434], [4.942238, 1.112331, 13.95166], [3.521074, 3.477705, 13.317642], [4.933488, 5.815731, 12.705309], [3.521074, -0.30182, 12.019149], [4.935056, 2.064024, 11.366643], [3.521074, 4.431749, 10.709426], [4.934194, 6.763737, 10.060875], [3.521074, 0.656945, 9.395405], [4.934008, 3.015141, 8.778101], [3.521074, 5.365846, 8.057569], [4.933543, 7.701747, 7.452047], [3.521074, 1.62163, 6.794439], [4.932654, 3.892185, 6.152894], [6.337921, 6.284947, 17.32087], [7.756502, 0.13405, 16.691688], [6.337715, 1.628102, 18.614378], [7.756502, 3.892787, 17.912915], [6.368433, -1.43582, 19.934296], [7.756502, 0.72447, 20.783462], [6.359501, 2.972632, 21.310633], [7.756502, 5.370008, 21.696231], [6.35055, 1.208466, 0.530626], [7.756502, 3.51773, 1.231469], [6.348809, 5.967032, 1.665614], [7.756502, 8.214438, 2.323933], [6.343904, 2.216555, 3.354547], [7.756502, 4.693239, 3.656559], [6.344669, 6.34693, 5.40322], [7.756502, 0.272419, 4.886896], [6.31905, 2.562377, 15.955685], [7.756502, 4.899468, 15.315904], [6.363395, -1.248252, 14.64362], [7.756502, 1.118918, 14.041134], [6.344573, 3.485172, 13.350608], [7.756502, 5.821682, 12.676522], [6.348934, -0.290296, 12.025236], [7.756502, 2.065473, 11.401955], [6.343355, 4.424357, 10.714598], [7.756502, 6.763861, 10.055112], [6.34745, 0.657479, 9.398496], [7.756502, 3.010303, 8.786114], [6.345324, 5.364918, 8.061105], [7.756502, 7.704915, 7.444426], [6.345498, 1.620429, 6.791356], [7.756502, 3.891022, 6.159598], [3.521074, 3.611585, 18.303049]]}, "relaxed_by_dft_angstrom": {"symbols": ["Al", "Al", "Al", "Al", "Al", "Al", "Al", "Al", "Al", "Al", "Al", "Al", "Al", "Al", "Al", "Al", "Al", "Al", "Al", "Al", "Al", "Al", "Al", "Al", "Al", "Al", "Al", "Al", "Al", "Al", "Al", "Al", "Al", "Al", "Al", "Al", "Al", "Al", "Al", "Al", "Al", "Al", "Al", "Al", "Al", "Al", "Al", "Al", "Al", "Al", "Al", "Al", "Al", "Al", "Al", "Al", "Al", "Al", "Al", "Al", "Al", "Al", "Al", "Al", "Al", "Al", "Al", "Al", "Al", "Al", "Al", "Al", "Al", "Al", "Al", "Al", "Al", "Al", "Al", "Al", "Al", "Al", "Al", "Al", "Al", "Al", "Al", "Al", "Al", "Al", "Al", "Al", "Al", "Al", "Al", "Al", "Se"], "cell": [[8.470856, 0.0, 0.0], [0.0, 8.470856, 0.0], [0.0, -1.976533, 22.169873]], "positions": [[0.698852, 6.292667, 17.309413], [2.053125, 0.196908, 16.588539], [0.695752, 1.609995, 18.626958], [1.47144, 4.548664, 19.297084], [0.673035, -1.443083, 19.941525], [2.098159, 0.668874, 20.797948], [0.685231, 2.986704, 21.307876], [2.100609, 5.399867, 21.816403], [0.691378, 1.234741, 0.549238], [2.110602, 3.55284, 1.189314], [0.696337, 5.981814, 1.670216], [2.106477, 8.241515, 2.341304], [0.696897, 2.213314, 3.385248], [2.102199, 4.683443, 3.630244], [0.699018, 6.329021, 5.379915], [2.112864, 0.25163, 4.900737], [0.718843, 2.551163, 15.965979], [2.110115, 4.897543, 15.352302], [0.682536, -1.232681, 14.645957], [2.107163, 1.118718, 13.973155], [0.697222, 3.486482, 13.340211], [2.109929, 5.824626, 12.707812], [0.696644, -0.288183, 12.027675], [2.108156, 2.062096, 11.369078], [0.700262, 4.424608, 10.715416], [2.107163, 6.763772, 10.058972], [0.694645, 0.656072, 9.397949], [2.108068, 3.01428, 8.774377], [0.696428, 5.358927, 8.054012], [2.107061, 7.696738, 7.450168], [0.696319, 1.615338, 6.781233], [2.109829, 3.882205, 6.134218], [3.521074, 6.425608, 17.308608], [4.989022, 0.196908, 16.588539], [3.521074, 1.038579, 18.615878], [5.570708, 4.548664, 19.297084], [3.521074, -1.5854, 19.960831], [4.943989, 0.668874, 20.797948], [3.521074, 3.025417, 21.292027], [4.941539, 5.399867, 21.816403], [3.521074, 1.233554, 0.547097], [4.931546, 3.55284, 1.189314], [3.521074, 5.978318, 1.685126], [4.935671, 8.241515, 2.341304], [3.521074, 2.210383, 3.375772], [4.939949, 4.683443, 3.630244], [3.521074, 6.32842, 5.378213], [4.929284, 0.25163, 4.900737], [3.521074, 2.532386, 15.928152], [4.932033, 4.897543, 15.352302], [3.521074, -1.215549, 14.646541], [4.934985, 1.118718, 13.973155], [3.521074, 3.479192, 13.322507], [4.932218, 5.824626, 12.707812], [3.521074, -0.298915, 12.01733], [4.933992, 2.062096, 11.369078], [3.521074, 4.433031, 10.7141], [4.934985, 6.763772, 10.058972], [3.521074, 0.65575, 9.398112], [4.934079, 3.01428, 8.774377], [3.521074, 5.360517, 8.049057], [4.935087, 7.696738, 7.450168], [3.521074, 1.6168, 6.784155], [4.932319, 3.882205, 6.134218], [6.343296, 6.292667, 17.309413], [7.756502, 0.144885, 16.704855], [6.346396, 1.609995, 18.626958], [7.756502, 3.88807, 17.899907], [6.369113, -1.443083, 19.941525], [7.756502, 0.710236, 20.784285], [6.356916, 2.986704, 21.307876], [7.756502, 5.377563, 21.715098], [6.35077, 1.234741, 0.549238], [7.756502, 3.541583, 1.20983], [6.34581, 5.981814, 1.670216], [7.756502, 8.227222, 2.314601], [6.345251, 2.213314, 3.385248], [7.756502, 4.685163, 3.641221], [6.34313, 6.329021, 5.379915], [7.756502, 0.251281, 4.884238], [6.323305, 2.551163, 15.965979], [7.756502, 4.887904, 15.324397], [6.359611, -1.232681, 14.645957], [7.756502, 1.128219, 14.039557], [6.344926, 3.486482, 13.340211], [7.756502, 5.82874, 12.682201], [6.345503, -0.288183, 12.027675], [7.756502, 2.063577, 11.39843], [6.341885, 4.424608, 10.715416], [7.756502, 6.760985, 10.05562], [6.347503, 0.656072, 9.397949], [7.756502, 3.009305, 8.780843], [6.34572, 5.358927, 8.054012], [7.756502, 7.696942, 7.440774], [6.345828, 1.615338, 6.781233], [7.756502, 3.888165, 6.14652], [3.521074, 3.570944, 18.334888]]}}, {"cell": "Σ9(221) tilt boundary with one Se", "site": "in place of one Al, 1.4 Å from site 4, with like sites only 2.82 Å apart, 4 neighbours at 2.43–2.81 Å and the next at 3.09", "energy_from_the_grain_eV": -1.018, "k_mesh": [6, 6, 2], "energy_eV": -56811.706637452786, "stress_GPa": [[0.0424, -0.0493, 0.0227], [-0.0493, -0.3717, 0.2061], [0.0227, 0.2061, -1.0935]], "total_site_moment_bohr_magnetons": 0.0, "start_made_by": "relaxation in the learned potential PET-OMat", "start_angstrom": {"symbols": ["Al", "Al", "Al", "Al", "Al", "Al", "Al", "Al", "Al", "Al", "Al", "Al", "Al", "Al", "Al", "Al", "Al", "Al", "Al", "Al", "Al", "Al", "Al", "Al", "Al", "Al", "Al", "Al", "Al", "Al", "Al", "Al", "Al", "Al", "Al", "Al", "Al", "Al", "Al", "Al", "Al", "Al", "Al", "Al", "Al", "Al", "Al", "Al", "Al", "Al", "Al", "Al", "Al", "Al", "Al", "Al", "Al", "Al", "Al", "Al", "Al", "Al", "Al", "Al", "Al", "Al", "Al", "Se", "Al", "Al", "Al", "Al", "Al", "Al", "Al", "Al", "Al", "Al", "Al", "Al", "Al", "Al", "Al", "Al", "Al", "Al", "Al", "Al", "Al", "Al", "Al", "Al", "Al", "Al", "Al", "Al"], "cell": [[8.470856, 0.0, 0.0], [0.0, 8.470856, 0.0], [0.0, -1.976533, 22.169873]], "positions": [[0.721734, 6.542066, 17.337833], [2.153602, 0.324566, 16.580251], [0.668836, 1.192758, 18.649696], [2.694922, 4.258719, 19.038299], [0.622053, -1.754369, 19.981102], [2.082239, 0.458365, 20.772888], [0.61997, 2.811174, 21.192177], [2.051747, 5.146057, 21.755792], [0.649268, 1.01822, 0.534482], [2.070303, 3.376379, 1.127459], [0.648174, 5.744884, 1.655287], [2.047543, 7.996499, 2.370742], [0.654105, 2.063168, 3.199539], [2.068356, 4.509811, 3.642702], [0.675894, 6.372638, 5.287871], [2.090047, 0.320923, 4.895532], [0.690915, 2.709403, 16.085717], [2.100042, 5.027582, 15.434978], [0.699582, -1.090744, 14.6679], [2.121486, 1.268923, 14.051109], [0.694689, 3.593151, 13.407751], [2.105498, 5.927107, 12.749569], [0.692331, -0.170617, 12.064993], [2.108568, 2.179133, 11.426283], [0.692013, 4.535093, 10.762643], [2.103881, 6.875387, 10.101307], [0.690281, 0.751201, 9.417355], [2.102753, 3.105186, 8.82483], [0.688099, 5.471487, 8.096678], [2.100427, 7.771363, 7.439508], [0.685813, 1.702821, 6.806662], [2.101722, 4.006095, 6.217449], [3.537969, 6.38321, 17.355033], [4.905488, 0.260282, 16.655049], [3.509086, 1.597469, 18.664418], [5.348373, 4.113612, 18.501018], [3.464536, -1.761797, 19.989469], [4.890221, 0.444753, 20.717461], [3.471691, 2.81222, 21.213768], [4.879421, 5.159596, 21.772832], [3.479205, 0.996773, 0.540283], [4.899816, 3.380752, 1.09938], [3.462828, 5.762821, 1.638914], [4.874519, 7.987927, 2.381265], [3.484113, 2.068291, 3.198926], [4.888138, 4.51159, 3.632771], [3.500461, 6.369447, 5.288523], [4.913299, 0.321012, 4.898519], [3.51003, 2.779679, 16.171239], [4.955028, 5.019272, 15.446771], [3.527402, -1.126111, 14.67561], [4.924555, 1.275175, 14.10828], [3.518544, 3.605076, 13.440843], [4.925876, 5.928896, 12.742048], [3.51696, -0.164856, 12.076081], [4.927063, 2.179792, 11.44551], [3.514714, 4.530711, 10.766036], [4.924668, 6.873755, 10.100684], [3.514628, 0.751211, 9.420474], [4.925206, 3.103007, 8.827829], [3.512206, 5.469861, 8.098175], [4.922392, 7.771062, 7.43837], [3.509174, 1.704078, 6.806086], [4.92563, 4.005433, 6.215493], [6.389882, 6.45989, 17.326272], [7.708365, 0.333461, 16.552904], [6.306314, 1.543583, 18.634001], [8.817795, 3.703215, 18.597398], [6.275474, -1.857087, 19.954039], [7.654765, 0.459445, 20.757132], [6.27334, 2.865359, 21.124908], [7.712478, 5.17018, 21.802548], [6.287458, 1.000171, 0.537762], [7.707045, 3.381212, 1.121588], [6.289898, 5.74956, 1.635905], [7.696939, 7.986801, 2.369187], [6.303984, 2.06424, 3.195847], [7.708784, 4.512864, 3.643778], [6.321801, 6.370447, 5.291477], [7.736208, 0.320392, 4.895354], [6.32633, 2.727652, 16.109999], [7.775286, 5.033868, 15.418029], [6.32823, -1.115394, 14.662545], [7.748923, 1.269755, 14.031033], [6.336949, 3.603749, 13.428753], [7.751407, 5.928837, 12.747703], [6.333625, -0.163829, 12.070247], [7.750806, 2.178946, 11.420199], [6.338094, 4.531521, 10.764978], [7.747878, 6.875374, 10.099729], [6.334431, 0.751558, 9.420496], [7.749114, 3.106035, 8.824158], [6.3344, 5.469901, 8.097584], [7.745991, 7.772117, 7.440638], [6.333222, 1.704059, 6.808254], [7.749854, 4.005587, 6.216797]]}, "relaxed_by_dft_angstrom": {"symbols": ["Al", "Al", "Al", "Al", "Al", "Al", "Al", "Al", "Al", "Al", "Al", "Al", "Al", "Al", "Al", "Al", "Al", "Al", "Al", "Al", "Al", "Al", "Al", "Al", "Al", "Al", "Al", "Al", "Al", "Al", "Al", "Al", "Al", "Al", "Al", "Al", "Al", "Al", "Al", "Al", "Al", "Al", "Al", "Al", "Al", "Al", "Al", "Al", "Al", "Al", "Al", "Al", "Al", "Al", "Al", "Al", "Al", "Al", "Al", "Al", "Al", "Al", "Al", "Al", "Al", "Al", "Al", "Se", "Al", "Al", "Al", "Al", "Al", "Al", "Al", "Al", "Al", "Al", "Al", "Al", "Al", "Al", "Al", "Al", "Al", "Al", "Al", "Al", "Al", "Al", "Al", "Al", "Al", "Al", "Al", "Al"], "cell": [[8.470856, 0.0, 0.0], [0.0, 8.470856, 0.0], [0.0, -1.976533, 22.169873]], "positions": [[0.708333, 6.519082, 17.317433], [2.149925, 0.309316, 16.646091], [0.679217, 1.199614, 18.669588], [2.667917, 4.313711, 19.095436], [0.642242, -1.74076, 19.973683], [2.097307, 0.45522, 20.756784], [0.620691, 2.836192, 21.193406], [2.070796, 5.178881, 21.784445], [0.653031, 1.036159, 0.530095], [2.06774, 3.389639, 1.108854], [0.652627, 5.761725, 1.664367], [2.049717, 8.018748, 2.368359], [0.654831, 2.047893, 3.212964], [2.072418, 4.494581, 3.634357], [0.677919, 6.369069, 5.300262], [2.087753, 0.305943, 4.899163], [0.694562, 2.68921, 16.079347], [2.107124, 5.01012, 15.412436], [0.69637, -1.091899, 14.675548], [2.113564, 1.26114, 14.064578], [0.692593, 3.592643, 13.393246], [2.101423, 5.938185, 12.752642], [0.689325, -0.171329, 12.066588], [2.10609, 2.170412, 11.42657], [0.69001, 4.539605, 10.762076], [2.103192, 6.874849, 10.097571], [0.689689, 0.750646, 9.421322], [2.1029, 3.107434, 8.825341], [0.6878, 5.46942, 8.089975], [2.100799, 7.7691, 7.443739], [0.685805, 1.698227, 6.802624], [2.101832, 3.999423, 6.213719], [3.521725, 6.371628, 17.34441], [4.909637, 0.251364, 16.719541], [3.522327, 1.649938, 18.679452], [5.239972, 4.103211, 18.347663], [3.489921, -1.7484, 19.995364], [4.905072, 0.442317, 20.698681], [3.476566, 2.822799, 21.243498], [4.879793, 5.171491, 21.795258], [3.485995, 1.024891, 0.548581], [4.903545, 3.390148, 1.084807], [3.468153, 5.778066, 1.66686], [4.883867, 8.00588, 2.371847], [3.486716, 2.048779, 3.212549], [4.894825, 4.490955, 3.628405], [3.502378, 6.360612, 5.295161], [4.913688, 0.308364, 4.89833], [3.512101, 2.738936, 16.139209], [4.942312, 4.996648, 15.433279], [3.525279, -1.116805, 14.684812], [4.924063, 1.264032, 14.115225], [3.517652, 3.60446, 13.416365], [4.923672, 5.936329, 12.746274], [3.515121, -0.1674, 12.081095], [4.927165, 2.171127, 11.447025], [3.511112, 4.532566, 10.765282], [4.925426, 6.870643, 10.100271], [3.516805, 0.750528, 9.423625], [4.924101, 3.104653, 8.827186], [3.513564, 5.468166, 8.094144], [4.920534, 7.770576, 7.441216], [3.509732, 1.700083, 6.803316], [4.925865, 4.002566, 6.216423], [6.374276, 6.432183, 17.312712], [7.709192, 0.316432, 16.624471], [6.308684, 1.599963, 18.641557], [8.856746, 3.695145, 18.529198], [6.286749, -1.892562, 19.952704], [7.650237, 0.450805, 20.736352], [6.267589, 2.892389, 21.126419], [7.716798, 5.182278, 21.810263], [6.291297, 1.020074, 0.535148], [7.709331, 3.393939, 1.098068], [6.292395, 5.762336, 1.644578], [7.702527, 8.004546, 2.36233], [6.307528, 2.049377, 3.207133], [7.710007, 4.502819, 3.632363], [6.324818, 6.36321, 5.30583], [7.736959, 0.308899, 4.898495], [6.327793, 2.702284, 16.090887], [7.758723, 5.013035, 15.400816], [6.323928, -1.109619, 14.675846], [7.75024, 1.259482, 14.050917], [6.334133, 3.603976, 13.411526], [7.750181, 5.939828, 12.752507], [6.335832, -0.164768, 12.077157], [7.749378, 2.170869, 11.420325], [6.338919, 4.533571, 10.764789], [7.747413, 6.876337, 10.096378], [6.333532, 0.750598, 9.421951], [7.746361, 3.107515, 8.82315], [6.333425, 5.467125, 8.094305], [7.743652, 7.770795, 7.444811], [6.332988, 1.699516, 6.804207], [7.749346, 3.998177, 6.209823]]}}, {"cell": "Σ9(221) tilt boundary with one Se", "site": "interstitial, with like sites only 2.81 Å apart, 6 neighbours at 2.46–3.03 Å and the next at 3.44", "energy_from_the_grain_eV": -0.978, "k_mesh": [6, 6, 2], "energy_eV": -57351.92481900846, "stress_GPa": [[-0.3248, -0.0, -0.0], [-0.0, -1.0889, -0.0621], [-0.0, -0.0621, -2.1654]], "total_site_moment_bohr_magnetons": 0.0, "start_made_by": "relaxation in the learned potential PET-OMat", "start_angstrom": {"symbols": ["Al", "Al", "Al", "Al", "Al", "Al", "Al", "Al", "Al", "Al", "Al", "Al", "Al", "Al", "Al", "Al", "Al", "Al", "Al", "Al", "Al", "Al", "Al", "Al", "Al", "Al", "Al", "Al", "Al", "Al", "Al", "Al", "Al", "Al", "Al", "Al", "Al", "Al", "Al", "Al", "Al", "Al", "Al", "Al", "Al", "Al", "Al", "Al", "Al", "Al", "Al", "Al", "Al", "Al", "Al", "Al", "Al", "Al", "Al", "Al", "Al", "Al", "Al", "Al", "Al", "Al", "Al", "Al", "Al", "Al", "Al", "Al", "Al", "Al", "Al", "Al", "Al", "Al", "Al", "Al", "Al", "Al", "Al", "Al", "Al", "Al", "Al", "Al", "Al", "Al", "Al", "Al", "Al", "Al", "Al", "Al", "Se"], "cell": [[8.470856, 0.0, 0.0], [0.0, 8.470856, 0.0], [0.0, -1.976533, 22.169873]], "positions": [[0.698507, 6.197104, 17.31218], [2.109264, 0.14776, 16.908488], [0.69777, 1.961137, 18.578769], [2.109264, 4.377908, 18.979865], [0.692465, -1.676268, 19.846431], [2.109264, 0.618598, 20.472948], [0.696947, 3.026465, 21.111975], [2.109264, 5.336584, 21.707241], [0.68624, 1.200661, 0.265613], [2.109264, 3.537831, 0.905858], [0.719908, 5.885601, 1.595323], [2.109264, 8.254768, 2.161401], [0.618016, 2.142224, 2.82497], [2.109264, 4.381963, 3.597452], [0.087422, 6.119967, 5.619144], [2.109264, 1.242743, 4.832068], [0.696962, 2.536604, 16.022224], [2.109264, 4.827931, 15.422689], [0.697684, -1.236463, 14.79236], [2.109264, 1.071444, 14.148233], [0.695452, 3.444986, 13.421415], [2.109264, 5.795648, 12.822735], [0.691322, -0.343355, 12.160919], [2.109264, 2.020033, 11.519391], [0.694368, 4.404078, 10.828286], [2.109264, 6.717019, 10.168029], [0.698241, 0.603988, 9.580112], [2.109264, 3.001503, 8.916494], [0.684718, 5.315768, 8.139055], [2.109264, 7.657698, 7.536297], [0.702125, 1.536636, 7.04902], [2.109264, 3.870475, 6.240109], [3.520021, 6.197104, 17.31218], [4.932608, 0.147173, 16.913754], [3.520758, 1.961137, 18.578769], [4.929914, 4.381018, 18.978529], [3.526064, -1.676268, 19.846431], [4.93854, 0.61058, 20.47282], [3.521582, 3.026465, 21.111975], [4.929808, 5.331694, 21.747295], [3.532289, 1.200661, 0.265613], [4.95157, 3.568526, 0.89402], [3.498621, 5.885601, 1.595323], [4.906424, 8.211264, 2.2328], [3.600513, 2.142224, 2.82497], [4.929624, 4.527645, 3.545507], [4.131107, 6.119967, 5.619144], [4.915907, 0.640171, 4.867307], [3.521567, 2.536604, 16.022224], [4.935379, 4.831061, 15.428435], [3.520845, -1.236463, 14.79236], [4.933337, 1.072335, 14.150535], [3.523076, 3.444986, 13.421415], [4.936008, 5.796851, 12.824732], [3.527207, -0.343355, 12.160919], [4.931833, 2.025753, 11.512408], [3.52416, 4.404078, 10.828286], [4.942308, 6.708939, 10.136632], [3.520288, 0.603988, 9.580112], [4.938918, 3.009345, 8.898176], [3.53381, 5.315768, 8.139055], [4.950553, 7.699815, 7.542619], [3.516404, 1.536636, 7.04902], [4.961307, 3.618484, 6.119159], [6.344692, 6.202525, 17.330658], [7.756777, 0.147173, 16.913754], [6.344692, 1.964452, 18.571425], [7.75947, 4.381018, 18.978529], [6.344692, -1.683528, 19.891686], [7.750845, 0.61058, 20.47282], [6.344692, 3.027351, 21.084178], [7.759576, 5.331694, 21.747295], [6.344692, 1.195447, 0.365209], [7.737814, 3.568526, 0.89402], [6.344692, 5.904543, 1.560065], [7.782961, 8.211264, 2.2328], [6.344692, 2.202556, 3.009711], [7.759761, 4.527645, 3.545507], [6.344692, 6.858061, 4.251877], [7.773477, 0.640171, 4.867307], [6.344692, 2.538691, 16.018837], [7.754005, 4.831061, 15.428435], [6.344692, -1.236975, 14.803036], [7.756047, 1.072335, 14.150535], [6.344692, 3.447375, 13.414151], [7.753376, 5.796851, 12.824732], [6.344692, -0.340193, 12.172608], [7.757552, 2.025753, 11.512408], [6.344692, 4.415067, 10.802147], [7.747077, 6.708939, 10.136632], [6.344692, 0.617344, 9.600971], [7.750466, 3.009345, 8.898176], [6.344692, 5.305666, 7.959631], [7.738832, 7.699815, 7.542619], [6.344692, 1.490671, 7.037423], [7.728077, 3.618484, 6.119159], [2.109264, 7.171013, 4.589259]]}, "relaxed_by_dft_angstrom": {"symbols": ["Al", "Al", "Al", "Al", "Al", "Al", "Al", "Al", "Al", "Al", "Al", "Al", "Al", "Al", "Al", "Al", "Al", "Al", "Al", "Al", "Al", "Al", "Al", "Al", "Al", "Al", "Al", "Al", "Al", "Al", "Al", "Al", "Al", "Al", "Al", "Al", "Al", "Al", "Al", "Al", "Al", "Al", "Al", "Al", "Al", "Al", "Al", "Al", "Al", "Al", "Al", "Al", "Al", "Al", "Al", "Al", "Al", "Al", "Al", "Al", "Al", "Al", "Al", "Al", "Al", "Al", "Al", "Al", "Al", "Al", "Al", "Al", "Al", "Al", "Al", "Al", "Al", "Al", "Al", "Al", "Al", "Al", "Al", "Al", "Al", "Al", "Al", "Al", "Al", "Al", "Al", "Al", "Al", "Al", "Al", "Al", "Se"], "cell": [[8.470856, 0.0, 0.0], [0.0, 8.470856, 0.0], [0.0, -1.976533, 22.169873]], "positions": [[0.698451, 6.190901, 17.313194], [2.109264, 0.14664, 16.924437], [0.696308, 1.971584, 18.577859], [2.109264, 4.382067, 18.983856], [0.693753, -1.675155, 19.848061], [2.109264, 0.613734, 20.46185], [0.699114, 3.01821, 21.117521], [2.109264, 5.327706, 21.714617], [0.694243, 1.188272, 0.277182], [2.109264, 3.531117, 0.892548], [0.704945, 5.888656, 1.598334], [2.109264, 8.234316, 2.189796], [0.634733, 2.120852, 2.84846], [2.109264, 4.358135, 3.568335], [0.096669, 6.133258, 5.563149], [2.109264, 1.261307, 4.847188], [0.699731, 2.542097, 16.02284], [2.109264, 4.830888, 15.422745], [0.696946, -1.235803, 14.794063], [2.109264, 1.070714, 14.153553], [0.696344, 3.444538, 13.423645], [2.109264, 5.796162, 12.82081], [0.694434, -0.34032, 12.159191], [2.109264, 2.017459, 11.514813], [0.696967, 4.400481, 10.828633], [2.109264, 6.717348, 10.162716], [0.699104, 0.601163, 9.560863], [2.109264, 2.997939, 8.919977], [0.685706, 5.315052, 8.133363], [2.109264, 7.655213, 7.524794], [0.691929, 1.564394, 7.036251], [2.109264, 3.862676, 6.217954], [3.520077, 6.190901, 17.313194], [4.931321, 0.147056, 16.917394], [3.52222, 1.971584, 18.577859], [4.929199, 4.391661, 18.981466], [3.524775, -1.675155, 19.848061], [4.935221, 0.606291, 20.467028], [3.519414, 3.01821, 21.117521], [4.931204, 5.319861, 21.738775], [3.524285, 1.188272, 0.277182], [4.947914, 3.550079, 0.88641], [3.513583, 5.888656, 1.598334], [4.912097, 8.20901, 2.232826], [3.583795, 2.120852, 2.84846], [4.931152, 4.491368, 3.547607], [4.121859, 6.133258, 5.563149], [4.930715, 0.671596, 4.868431], [3.518797, 2.542097, 16.02284], [4.936386, 4.830559, 15.42862], [3.521582, -1.235803, 14.794063], [4.931379, 1.071255, 14.155558], [3.522184, 3.444538, 13.423645], [4.934797, 5.798203, 12.822265], [3.524095, -0.34032, 12.159191], [4.932944, 2.018672, 11.515186], [3.521562, 4.400481, 10.828633], [4.937308, 6.713198, 10.146542], [3.519424, 0.601163, 9.560863], [4.938858, 2.996292, 8.91762], [3.532822, 5.315052, 8.133363], [4.948589, 7.697615, 7.540121], [3.526599, 1.564394, 7.036251], [4.96405, 3.673545, 6.163521], [6.344692, 6.205325, 17.328585], [7.758063, 0.147056, 16.917394], [6.344692, 1.980861, 18.571736], [7.760185, 4.391661, 18.981466], [6.344692, -1.685235, 19.888838], [7.754164, 0.606291, 20.467028], [6.344692, 3.015244, 21.094414], [7.75818, 5.319861, 21.738775], [6.344692, 1.178636, 0.350545], [7.74147, 3.550079, 0.88641], [6.344692, 5.899065, 1.572767], [7.777287, 8.20901, 2.232826], [6.344692, 2.174564, 2.983968], [7.758232, 4.491368, 3.547607], [6.344692, 6.866115, 4.196226], [7.75867, 0.671596, 4.868431], [6.344692, 2.537785, 16.017411], [7.752998, 4.830559, 15.42862], [6.344692, -1.239179, 14.802533], [7.758005, 1.071255, 14.155558], [6.344692, 3.445023, 13.415762], [7.754587, 5.798203, 12.822265], [6.344692, -0.338356, 12.170317], [7.756441, 2.018672, 11.515186], [6.344692, 4.412045, 10.808048], [7.752077, 6.713198, 10.146542], [6.344692, 0.610106, 9.577643], [7.750526, 2.996292, 8.91762], [6.344692, 5.324267, 8.021078], [7.740796, 7.697615, 7.540121], [6.344692, 1.523771, 7.024593], [7.725334, 3.673545, 6.163521], [2.109264, 7.197209, 4.618815]]}}, {"cell": "clean Σ5(100) twist boundary", "dft_version": "0.2.0", "k_mesh": [6, 6, 3], "energy_eV": -54036.166328164334, "stress_GPa": [[-0.0822, -0.0, -0.0], [-0.0, -0.0822, -0.0], [-0.0, -0.0, 0.0607]], "total_site_moment_bohr_magnetons": 0.0, "start_made_by": "relaxation in the learned potential PET-OMat", "start_angstrom": {"symbols": ["Al", "Al", "Al", "Al", "Al", "Al", "Al", "Al", "Al", "Al", "Al", "Al", "Al", "Al", "Al", "Al", "Al", "Al", "Al", "Al", "Al", "Al", "Al", "Al", "Al", "Al", "Al", "Al", "Al", "Al", "Al", "Al", "Al", "Al", "Al", "Al", "Al", "Al", "Al", "Al", "Al", "Al", "Al", "Al", "Al", "Al", "Al", "Al", "Al", "Al", "Al", "Al", "Al", "Al", "Al", "Al", "Al", "Al", "Al", "Al", "Al", "Al", "Al", "Al", "Al", "Al", "Al", "Al", "Al", "Al", "Al", "Al", "Al", "Al", "Al", "Al", "Al", "Al", "Al", "Al", "Al", "Al", "Al", "Al", "Al", "Al", "Al", "Al", "Al", "Al", "Al", "Al", "Al", "Al", "Al", "Al", "Al", "Al", "Al", "Al"], "cell": [[8.470856, -2.823619, 0.0], [2.823619, 8.470856, 0.0], [0.0, 0.0, 20.58118]], "positions": [[8.517348, 2.844556, 16.66995], [2.781932, 2.82742, 16.66995], [2.834589, 5.615518, 16.66995], [8.473259, -2.81125, 16.311256], [8.464691, 0.056458, 16.66995], [9.920621, 4.264508, 18.564726], [4.254542, 4.212245, 18.564726], [7.044739, 1.459731, 18.564726], [1.37866, 1.407468, 18.564726], [9.885069, 1.424179, 18.669781], [8.473259, -2.81125, 0.010575], [8.441166, 0.01329, 0.010575], [8.47418, 2.868081, 0.010575], [2.8251, 2.803895, 0.010575], [2.858114, 5.658686, 0.010575], [1.37866, 1.407468, 2.037605], [9.885069, 1.424179, 1.93255], [9.920621, 4.264508, 2.037605], [4.254542, 4.212245, 2.037605], [7.044739, 1.459731, 2.037605], [2.781932, 2.82742, 3.932381], [2.834589, 5.615518, 3.932381], [5.64964, 2.835988, 4.291075], [8.464691, 0.056458, 3.932381], [8.517348, 2.844556, 3.932381], [3.141691, 6.536823, 14.222971], [8.15759, -0.864847, 14.222971], [7.596043, 3.151658, 14.222971], [9.885069, 1.424179, 14.581665], [3.703238, 2.520319, 14.222971], [7.943236, 1.160232, 12.328196], [1.678159, 2.305965, 12.328196], [9.621122, 3.366012, 12.328196], [3.356045, 4.511744, 12.328196], [5.64964, 2.835988, 12.22314], [9.885069, 1.424179, 10.301166], [3.654588, 2.527399, 10.301166], [3.13461, 6.488174, 10.301166], [8.16467, -0.816198, 10.301166], [7.644692, 3.144577, 10.301166], [3.356045, 4.511744, 8.274135], [8.473259, -2.81125, 8.379191], [7.943236, 1.160232, 8.274135], [1.678159, 2.305965, 8.274135], [9.621122, 3.366012, 8.274135], [8.15759, -0.864847, 6.37936], [7.596043, 3.151658, 6.37936], [9.885069, 1.424179, 6.020666], [3.703238, 2.520319, 6.37936], [3.141691, 6.536823, 6.37936], [2.870111, 0.020937, 16.66995], [8.42917, 5.651039, 16.66995], [5.658208, -0.03172, 16.66995], [5.64964, 2.835988, 16.311256], [5.641073, 5.703696, 16.66995], [4.273384, 1.44089, 18.564726], [7.078161, -1.434993, 18.564726], [4.22112, 7.106969, 18.564726], [7.025897, 4.231086, 18.564726], [4.237831, -1.39944, 18.669781], [5.64964, 2.835988, 0.010575], [5.617548, 5.660528, 0.010575], [2.826943, 0.044462, 0.010575], [8.472338, 5.627514, 0.010575], [5.681733, 0.011448, 0.010575], [7.025897, 4.231086, 2.037605], [4.237831, -1.39944, 1.93255], [4.273384, 1.44089, 2.037605], [7.078161, -1.434993, 2.037605], [4.22112, 7.106969, 2.037605], [8.42917, 5.651039, 3.932381], [5.658208, -0.03172, 3.932381], [0.002403, 0.012369, 4.291075], [5.641073, 5.703696, 3.932381], [2.870111, 0.020937, 3.932381], [5.96531, 0.889586, 14.222971], [5.333971, 4.782391, 14.222971], [1.948805, 0.328039, 14.222971], [4.237831, -1.39944, 14.581665], [9.350475, 5.343937, 14.222971], [5.119617, 6.80747, 12.328196], [7.325396, 5.129583, 12.328196], [3.973885, 0.542393, 12.328196], [6.179664, -1.135494, 12.328196], [0.002403, 0.012369, 12.22314], [4.237831, -1.39944, 10.301166], [9.301826, 5.351018, 10.301166], [5.958229, 0.840936, 10.301166], [5.341052, 4.83104, 10.301166], [1.997455, 0.320958, 10.301166], [6.179664, -1.135494, 8.274135], [5.64964, 2.835988, 8.379191], [5.119617, 6.80747, 8.274135], [7.325396, 5.129583, 8.274135], [3.973885, 0.542393, 8.274135], [5.333971, 4.782391, 6.37936], [1.948805, 0.328039, 6.37936], [4.237831, -1.39944, 6.020666], [9.350475, 5.343937, 6.37936], [5.96531, 0.889586, 6.37936]]}, "relaxed_by_dft_angstrom": {"symbols": ["Al", "Al", "Al", "Al", "Al", "Al", "Al", "Al", "Al", "Al", "Al", "Al", "Al", "Al", "Al", "Al", "Al", "Al", "Al", "Al", "Al", "Al", "Al", "Al", "Al", "Al", "Al", "Al", "Al", "Al", "Al", "Al", "Al", "Al", "Al", "Al", "Al", "Al", "Al", "Al", "Al", "Al", "Al", "Al", "Al", "Al", "Al", "Al", "Al", "Al", "Al", "Al", "Al", "Al", "Al", "Al", "Al", "Al", "Al", "Al", "Al", "Al", "Al", "Al", "Al", "Al", "Al", "Al", "Al", "Al", "Al", "Al", "Al", "Al", "Al", "Al", "Al", "Al", "Al", "Al", "Al", "Al", "Al", "Al", "Al", "Al", "Al", "Al", "Al", "Al", "Al", "Al", "Al", "Al", "Al", "Al", "Al", "Al", "Al", "Al"], "cell": [[8.470856, -2.823619, 0.0], [2.823619, 8.470856, 0.0], [0.0, 0.0, 20.58118]], "positions": [[8.516892, 2.835387, 16.662314], [2.782389, 2.836589, 16.662314], [2.825421, 5.615974, 16.662314], [8.473259, -2.811249, 16.359196], [8.47386, 0.056002, 16.662314], [9.909725, 4.260943, 18.573908], [4.250977, 4.223141, 18.573908], [7.048304, 1.448835, 18.573908], [1.389556, 1.411033, 18.573908], [9.885068, 1.424179, 18.658242], [8.473259, -2.811249, 0.010576], [8.453695, 0.012795, 0.010576], [8.473685, 2.855552, 0.010576], [2.825596, 2.816424, 0.010576], [2.845586, 5.659181, 0.010576], [1.389556, 1.411033, 2.028423], [9.885068, 1.424179, 1.944089], [9.909725, 4.260943, 2.028423], [4.250977, 4.223141, 2.028423], [7.048304, 1.448835, 2.028423], [2.782389, 2.836589, 3.940017], [2.825421, 5.615974, 3.940017], [5.64964, 2.835988, 4.243135], [8.47386, 0.056002, 3.940017], [8.516892, 2.835387, 3.940017], [3.134082, 6.541959, 14.230607], [8.165199, -0.869983, 14.230607], [7.590907, 3.144048, 14.230607], [9.885068, 1.424179, 14.533725], [3.708374, 2.527928, 14.230607], [7.933846, 1.153654, 12.319013], [1.684737, 2.296575, 12.319013], [9.614544, 3.375401, 12.319013], [3.365435, 4.518322, 12.319013], [5.64964, 2.835988, 12.234679], [9.885068, 1.424179, 10.301166], [3.66171, 2.53772, 10.301166], [3.12429, 6.495295, 10.301166], [8.174991, -0.823319, 10.301166], [7.637571, 3.134256, 10.301166], [3.365435, 4.518322, 8.283318], [8.473259, -2.811249, 8.367652], [7.933846, 1.153654, 8.283318], [1.684737, 2.296575, 8.283318], [9.614544, 3.375401, 8.283318], [8.165199, -0.869983, 6.371724], [7.590907, 3.144048, 6.371724], [9.885068, 1.424179, 6.068606], [3.708374, 2.527928, 6.371724], [3.134082, 6.541959, 6.371724], [2.869654, 0.011768, 16.662314], [8.429627, 5.660208, 16.662314], [5.649039, -0.031263, 16.662314], [5.64964, 2.835988, 16.359196], [5.650242, 5.703239, 16.662314], [4.262487, 1.437325, 18.573908], [7.074596, -1.424096, 18.573908], [4.224685, 7.096072, 18.573908], [7.036793, 4.234651, 18.573908], [4.237831, -1.39944, 18.658242], [5.64964, 2.835988, 0.010576], [5.630077, 5.660033, 0.010576], [2.826447, 0.031933, 0.010576], [8.472833, 5.640043, 0.010576], [5.669204, 0.011943, 0.010576], [7.036793, 4.234651, 2.028423], [4.237831, -1.39944, 1.944089], [4.262487, 1.437325, 2.028423], [7.074596, -1.424096, 2.028423], [4.224685, 7.096072, 2.028423], [8.429627, 5.660208, 3.940017], [5.649039, -0.031263, 3.940017], [0.002403, 0.01237, 4.243135], [5.650242, 5.703239, 3.940017], [2.869654, 0.011768, 3.940017], [5.957701, 0.894722, 14.230607], [5.34158, 4.777254, 14.230607], [1.943669, 0.32043, 14.230607], [4.237831, -1.39944, 14.533725], [9.355611, 5.351546, 14.230607], [5.110227, 6.800892, 12.319013], [7.331974, 5.120194, 12.319013], [3.967307, 0.551783, 12.319013], [6.189053, -1.128916, 12.319013], [0.002403, 0.01237, 12.234679], [4.237831, -1.39944, 10.301166], [9.308947, 5.361338, 10.301166], [5.947909, 0.848057, 10.301166], [5.351372, 4.823919, 10.301166], [1.990334, 0.310638, 10.301166], [6.189053, -1.128916, 8.283318], [5.64964, 2.835988, 8.367652], [5.110227, 6.800892, 8.283318], [7.331974, 5.120194, 8.283318], [3.967307, 0.551783, 8.283318], [5.34158, 4.777254, 6.371724], [1.943669, 0.32043, 6.371724], [4.237831, -1.39944, 6.068606], [9.355611, 5.351546, 6.371724], [5.957701, 0.894722, 6.371724]]}}, {"cell": "Σ5(100) twist boundary with one Se", "site": "in place of one Al, 0.4 Å from site 1, with like sites only 2.62 Å apart, 11 neighbours at 2.42–3.44 Å and the next at 3.76", "energy_from_the_grain_eV": -0.809, "k_mesh": [6, 6, 3], "energy_eV": -58973.743173992305, "stress_GPa": [[-0.4666, 0.0126, 0.0047], [0.0126, -0.3068, -0.0014], [0.0047, -0.0014, -0.4426]], "total_site_moment_bohr_magnetons": 0.0, "start_made_by": "relaxation in the learned potential PET-OMat", "start_angstrom": {"symbols": ["Al", "Al", "Al", "Al", "Al", "Al", "Al", "Al", "Al", "Al", "Al", "Al", "Al", "Al", "Al", "Al", "Al", "Al", "Al", "Al", "Al", "Al", "Al", "Al", "Al", "Al", "Al", "Al", "Al", "Al", "Al", "Al", "Al", "Al", "Al", "Al", "Al", "Al", "Al", "Al", "Al", "Al", "Al", "Al", "Al", "Al", "Se", "Al", "Al", "Al", "Al", "Al", "Al", "Al", "Al", "Al", "Al", "Al", "Al", "Al", "Al", "Al", "Al", "Al", "Al", "Al", "Al", "Al", "Al", "Al", "Al", "Al", "Al", "Al", "Al", "Al", "Al", "Al", "Al", "Al", "Al", "Al", "Al", "Al", "Al", "Al", "Al", "Al", "Al", "Al", "Al", "Al", "Al", "Al", "Al", "Al", "Al", "Al", "Al", "Al"], "cell": [[8.470856, -2.823619, 0.0], [2.823619, 8.470856, 0.0], [0.0, 0.0, 20.58118]], "positions": [[8.516544, 2.840055, 16.674894], [2.779087, 2.837947, 16.664139], [2.824493, 5.618358, 16.666536], [8.472693, -2.806938, 16.368084], [8.471036, 0.061947, 16.669028], [9.906775, 4.266649, 18.577091], [4.249335, 4.226186, 18.571962], [7.046425, 1.453971, 18.581383], [1.386653, 1.414355, 18.572367], [9.881565, 1.429436, 18.657992], [8.473564, -2.797632, 0.006715], [8.447837, 0.01609, 0.002139], [8.472114, 2.86111, 0.026025], [2.828012, 2.809876, -0.011317], [2.845922, 5.67112, -0.005697], [1.375056, 1.40185, 2.032713], [9.906549, 1.398832, 1.90541], [9.935346, 4.300363, 2.013862], [4.225104, 4.236676, 2.007476], [7.021895, 1.442202, 2.022874], [2.747598, 2.831338, 3.936921], [2.805007, 5.617697, 3.953854], [5.529666, 2.837844, 4.125488], [8.469462, 0.068157, 3.956071], [8.560972, 2.817712, 3.795638], [3.137232, 6.54751, 14.241564], [8.168654, -0.863407, 14.242107], [7.593318, 3.15377, 14.248855], [9.886512, 1.429808, 14.54176], [3.71774, 2.536414, 14.239699], [7.936365, 1.165559, 12.337179], [1.689663, 2.304178, 12.338517], [9.614257, 3.379732, 12.335227], [3.374633, 4.525865, 12.332818], [5.664978, 2.846931, 12.249157], [9.909306, 1.422846, 10.332263], [3.679855, 2.531849, 10.320425], [3.11039, 6.505231, 10.317948], [8.197725, -0.807469, 10.331748], [7.647938, 3.138647, 10.291431], [3.374916, 4.522155, 8.308539], [8.486292, -2.78819, 8.398121], [7.946515, 1.145971, 8.347598], [1.727105, 2.2869, 8.304742], [9.601579, 3.389499, 8.299775], [8.192077, -0.832924, 6.405896], [7.545884, 3.097817, 5.984933], [9.974173, 1.363855, 6.118607], [3.773874, 2.510951, 6.355227], [3.092131, 6.551376, 6.390323], [2.872563, 0.013643, 16.670997], [8.426938, 5.662223, 16.671259], [5.649298, -0.030955, 16.670345], [5.64858, 2.83984, 16.370987], [5.651416, 5.707782, 16.6728], [4.263829, 1.440429, 18.570952], [7.072285, -1.42124, 18.576302], [4.22176, 7.101711, 18.573289], [7.034804, 4.238317, 18.58448], [4.235896, -1.397679, 18.663528], [5.647979, 2.838275, 0.012143], [5.626731, 5.662047, 0.011959], [2.816666, 0.026505, 0.005944], [8.469878, 5.644769, 0.016959], [5.661081, 0.011558, 0.008686], [7.023163, 4.247184, 2.034941], [4.229459, -1.395815, 1.949235], [4.223882, 1.427127, 2.008134], [7.068049, -1.393151, 2.03347], [4.22531, 7.089913, 2.036366], [8.444017, 5.700892, 3.937202], [5.630907, -0.006487, 3.960467], [-0.001208, 0.019657, 4.262377], [5.64137, 5.70024, 3.952234], [2.862255, 0.001787, 3.958772], [5.962794, 0.901153, 14.247931], [5.345346, 4.784464, 14.246479], [1.94682, 0.329954, 14.246913], [4.239742, -1.39719, 14.540586], [9.360524, 5.357669, 14.245916], [5.118837, 6.809035, 12.338645], [7.339576, 5.121546, 12.334321], [3.971614, 0.561101, 12.339005], [6.193553, -1.12387, 12.333989], [0.010598, 0.014052, 12.254638], [4.231415, -1.410757, 10.319929], [9.320764, 5.375616, 10.331257], [5.942109, 0.843019, 10.338973], [5.344014, 4.8334, 10.331387], [2.001059, 0.309071, 10.322701], [6.201341, -1.105851, 8.328671], [5.654107, 2.838714, 8.396542], [5.087319, 6.794025, 8.305789], [7.341203, 5.1231, 8.318443], [3.971343, 0.535259, 8.297957], [5.347678, 4.772755, 6.381621], [1.948932, 0.309652, 6.388514], [4.229729, -1.425751, 6.104762], [9.366485, 5.416959, 6.404945], [5.984581, 0.904771, 6.384994]]}, "relaxed_by_dft_angstrom": {"symbols": ["Al", "Al", "Al", "Al", "Al", "Al", "Al", "Al", "Al", "Al", "Al", "Al", "Al", "Al", "Al", "Al", "Al", "Al", "Al", "Al", "Al", "Al", "Al", "Al", "Al", "Al", "Al", "Al", "Al", "Al", "Al", "Al", "Al", "Al", "Al", "Al", "Al", "Al", "Al", "Al", "Al", "Al", "Al", "Al", "Al", "Al", "Se", "Al", "Al", "Al", "Al", "Al", "Al", "Al", "Al", "Al", "Al", "Al", "Al", "Al", "Al", "Al", "Al", "Al", "Al", "Al", "Al", "Al", "Al", "Al", "Al", "Al", "Al", "Al", "Al", "Al", "Al", "Al", "Al", "Al", "Al", "Al", "Al", "Al", "Al", "Al", "Al", "Al", "Al", "Al", "Al", "Al", "Al", "Al", "Al", "Al", "Al", "Al", "Al", "Al"], "cell": [[8.470856, -2.823619, 0.0], [2.823619, 8.470856, 0.0], [0.0, 0.0, 20.58118]], "positions": [[8.515742, 2.84201, 16.674293], [2.779185, 2.837344, 16.665937], [2.823647, 5.615244, 16.668202], [8.472832, -2.808919, 16.368014], [8.470524, 0.064092, 16.671049], [9.906942, 4.265087, 18.578244], [4.249485, 4.224266, 18.574488], [7.045414, 1.454061, 18.578606], [1.38541, 1.413665, 18.572691], [9.882618, 1.428633, 18.66052], [8.474382, -2.800531, 0.003958], [8.450275, 0.014277, 0.002594], [8.47611, 2.86124, 0.01649], [2.82876, 2.809628, -0.008628], [2.849566, 5.668811, -0.001235], [1.379112, 1.403481, 2.023306], [9.907722, 1.401465, 1.899396], [9.937581, 4.289963, 2.010173], [4.236158, 4.233193, 2.004335], [7.032416, 1.445508, 2.018037], [2.755899, 2.826439, 3.92703], [2.823406, 5.611721, 3.94536], [5.529226, 2.840366, 4.134056], [8.473576, 0.047029, 3.936513], [8.577981, 2.812093, 3.78851], [3.139145, 6.547748, 14.243821], [8.166769, -0.862269, 14.243668], [7.591898, 3.15478, 14.251927], [9.884648, 1.434243, 14.548006], [3.713793, 2.535482, 14.240941], [7.935924, 1.162806, 12.341386], [1.686018, 2.30354, 12.340667], [9.6166, 3.378349, 12.34027], [3.36889, 4.52673, 12.337759], [5.658106, 2.849344, 12.253444], [9.902695, 1.424029, 10.334281], [3.673103, 2.535819, 10.324432], [3.109022, 6.505938, 10.318245], [8.189126, -0.806066, 10.330206], [7.64746, 3.144348, 10.315418], [3.369064, 4.525115, 8.310281], [8.484769, -2.784621, 8.395634], [7.949492, 1.143113, 8.354377], [1.715022, 2.292092, 8.309513], [9.611346, 3.391188, 8.310448], [8.179774, -0.840641, 6.398447], [7.50501, 3.072466, 5.942598], [9.968461, 1.369869, 6.088947], [3.742307, 2.517871, 6.362818], [3.102203, 6.547383, 6.390861], [2.873449, 0.011361, 16.675162], [8.427286, 5.660619, 16.670727], [5.650619, -0.031189, 16.670504], [5.653896, 2.835606, 16.369354], [5.649691, 5.703733, 16.674225], [4.263953, 1.44092, 18.571287], [7.071662, -1.42348, 18.572272], [4.221165, 7.099664, 18.574519], [7.034043, 4.237792, 18.583032], [4.236901, -1.39799, 18.66045], [5.649962, 2.838874, 0.012593], [5.630069, 5.665404, 0.01195], [2.820083, 0.027517, 0.004772], [8.473198, 5.644789, 0.013921], [5.66634, 0.011223, 0.004548], [7.034682, 4.244842, 2.026915], [4.236512, -1.39394, 1.947779], [4.235651, 1.427129, 2.001372], [7.070448, -1.405791, 2.030875], [4.230058, 7.095274, 2.03398], [8.450879, 5.699975, 3.933404], [5.641794, 0.001007, 3.95483], [0.003504, 0.009877, 4.262627], [5.645979, 5.703762, 3.946489], [2.86823, 0.011543, 3.948577], [5.960627, 0.902361, 14.248727], [5.343185, 4.784103, 14.247141], [1.944381, 0.327976, 14.255388], [4.24314, -1.394836, 14.544992], [9.362345, 5.356955, 14.245917], [5.117295, 6.809318, 12.341739], [7.34121, 5.127051, 12.341659], [3.967257, 0.559892, 12.343917], [6.190972, -1.121153, 12.337638], [0.010638, 0.014277, 12.255701], [4.232913, -1.407943, 10.322526], [9.32361, 5.378793, 10.33524], [5.940304, 0.843451, 10.342114], [5.340023, 4.839535, 10.336148], [1.997677, 0.311947, 10.319242], [6.196407, -1.111985, 8.330243], [5.638208, 2.842339, 8.421512], [5.090011, 6.804308, 8.305607], [7.337061, 5.131409, 8.3371], [3.97019, 0.537589, 8.299622], [5.345297, 4.780511, 6.390238], [1.945486, 0.321121, 6.383862], [4.235227, -1.409963, 6.091449], [9.357127, 5.407015, 6.410988], [5.984954, 0.89913, 6.399639]]}}, {"cell": "Σ5(100) twist boundary with one Se", "site": "in place of one Al, 0.5 Å from site 2, 4 neighbours at 2.64 Å and the next at 3.04", "energy_from_the_grain_eV": -0.711, "k_mesh": [6, 6, 3], "energy_eV": -58973.64018157661, "stress_GPa": [[-0.4951, -0.0, 0.0], [-0.0, -0.4951, 0.0], [0.0, 0.0, -0.5441]], "total_site_moment_bohr_magnetons": 0.0, "start_made_by": "relaxation in the learned potential PET-OMat", "start_angstrom": {"symbols": ["Al", "Al", "Al", "Al", "Al", "Al", "Al", "Al", "Al", "Al", "Al", "Al", "Al", "Al", "Al", "Al", "Al", "Al", "Al", "Al", "Al", "Al", "Al", "Al", "Al", "Al", "Al", "Al", "Al", "Al", "Al", "Al", "Al", "Al", "Al", "Al", "Al", "Al", "Al", "Al", "Al", "Al", "Al", "Al", "Al", "Al", "Al", "Al", "Al", "Al", "Al", "Al", "Al", "Al", "Al", "Al", "Al", "Al", "Al", "Al", "Al", "Al", "Al", "Al", "Al", "Al", "Al", "Al", "Al", "Al", "Al", "Al", "Se", "Al", "Al", "Al", "Al", "Al", "Al", "Al", "Al", "Al", "Al", "Al", "Al", "Al", "Al", "Al", "Al", "Al", "Al", "Al", "Al", "Al", "Al", "Al", "Al", "Al", "Al", "Al"], "cell": [[8.470856, -2.823619, 0.0], [2.823619, 8.470856, 0.0], [0.0, 0.0, 20.58118]], "positions": [[8.520359, 2.837714, 16.658518], [2.780357, 2.841199, 16.658518], [2.82813, 5.615837, 16.653546], [8.473976, -2.807781, 16.348738], [8.472586, 0.063075, 16.653546], [9.914324, 4.263478, 18.558931], [4.254915, 4.227878, 18.562723], [7.045801, 1.451036, 18.562723], [1.386391, 1.415434, 18.558931], [9.885786, 1.427647, 18.650174], [8.473976, -2.807781, -0.004417], [8.451622, 0.022627, -0.012192], [8.473811, 2.863701, -0.004572], [2.826904, 2.815211, -0.004572], [2.849095, 5.656286, -0.012192], [1.397841, 1.425462, 1.995308], [9.885786, 1.427647, 1.923507], [9.902874, 4.253451, 1.995308], [4.248254, 4.21028, 2.016022], [7.052462, 1.468633, 2.016022], [2.77283, 2.808138, 3.944812], [2.822598, 5.57794, 3.928634], [5.650358, 2.839457, 4.251053], [8.478118, 0.100973, 3.928634], [8.527887, 2.870775, 3.944812], [3.134133, 6.547925, 14.229254], [8.166583, -0.869011, 14.229254], [7.59198, 3.149748, 14.23477], [9.885786, 1.427647, 14.530839], [3.708736, 2.529165, 14.23477], [7.9367, 1.156414, 12.331533], [1.6843, 2.296899, 12.322104], [9.616415, 3.382015, 12.322104], [3.364015, 4.5225, 12.331533], [5.650358, 2.839457, 12.244332], [9.885786, 1.427647, 10.324878], [3.661125, 2.540429, 10.32743], [3.126515, 6.504903, 10.299738], [8.1742, -0.825989, 10.299738], [7.63959, 3.138484, 10.32743], [3.372792, 4.497158, 8.328849], [8.473976, -2.807781, 8.344529], [7.927923, 1.181756, 8.328849], [1.679257, 2.300736, 8.293479], [9.621458, 3.378177, 8.293479], [8.156957, -0.796351, 6.415201], [7.591764, 3.127277, 6.386427], [9.885786, 1.427647, 6.065483], [3.708951, 2.551636, 6.386427], [3.143759, 6.475265, 6.415201], [2.873976, 0.017228, 16.653546], [8.426739, 5.661685, 16.653546], [5.648614, -0.030543, 16.658518], [5.650358, 2.839457, 16.356872], [5.652101, 5.709457, 16.658518], [4.261936, 1.444014, 18.562723], [7.07438, -1.42451, 18.558931], [4.226335, 7.103423, 18.558931], [7.038778, 4.2349, 18.562723], [4.238548, -1.395971, 18.650174], [5.650358, 2.839457, -0.004403], [5.626113, 5.662912, -0.004572], [2.833528, 0.038193, -0.012192], [8.467187, 5.640721, -0.012192], [5.674602, 0.016002, -0.004572], [7.02118, 4.24156, 2.016022], [4.238548, -1.395971, 1.923507], [4.279534, 1.437353, 2.016022], [7.064352, -1.41306, 1.995308], [4.236363, 7.091973, 1.995308], [8.388841, 5.667217, 3.928634], [5.681675, -0.038071, 3.944812], [0.00312, 0.015838, 4.65063], [5.61904, 5.716985, 3.944812], [2.911874, 0.011696, 3.928634], [5.960649, 0.897835, 14.23477], [5.340066, 4.781079, 14.23477], [1.94189, 0.323232, 14.229254], [4.238548, -1.395971, 14.530839], [9.358825, 5.355681, 14.229254], [5.107798, 6.805514, 12.322104], [7.333401, 5.125799, 12.331533], [3.967315, 0.553116, 12.331533], [6.192916, -1.126601, 12.322104], [0.00312, 0.015838, 12.232553], [4.238548, -1.395971, 10.324878], [9.315802, 5.363298, 10.299738], [5.949386, 0.850223, 10.32743], [5.351329, 4.82869, 10.32743], [1.984913, 0.315615, 10.299738], [6.189078, -1.131644, 8.293479], [5.650358, 2.839457, 8.393147], [5.111636, 6.810557, 8.293479], [7.308058, 5.117022, 8.328849], [3.992657, 0.561892, 8.328849], [5.362537, 4.780863, 6.386427], [2.014549, 0.332858, 6.415201], [4.238548, -1.395971, 6.065483], [9.286165, 5.346055, 6.415201], [5.938178, 0.89805, 6.386427]]}, "relaxed_by_dft_angstrom": {"symbols": ["Al", "Al", "Al", "Al", "Al", "Al", "Al", "Al", "Al", "Al", "Al", "Al", "Al", "Al", "Al", "Al", "Al", "Al", "Al", "Al", "Al", "Al", "Al", "Al", "Al", "Al", "Al", "Al", "Al", "Al", "Al", "Al", "Al", "Al", "Al", "Al", "Al", "Al", "Al", "Al", "Al", "Al", "Al", "Al", "Al", "Al", "Al", "Al", "Al", "Al", "Al", "Al", "Al", "Al", "Al", "Al", "Al", "Al", "Al", "Al", "Al", "Al", "Al", "Al", "Al", "Al", "Al", "Al", "Al", "Al", "Al", "Al", "Se", "Al", "Al", "Al", "Al", "Al", "Al", "Al", "Al", "Al", "Al", "Al", "Al", "Al", "Al", "Al", "Al", "Al", "Al", "Al", "Al", "Al", "Al", "Al", "Al", "Al", "Al", "Al"], "cell": [[8.470856, -2.823619, 0.0], [2.823619, 8.470856, 0.0], [0.0, 0.0, 20.58118]], "positions": [[8.521851, 2.838214, 16.658378], [2.778864, 2.840699, 16.658378], [2.829549, 5.614664, 16.651868], [8.473976, -2.807781, 16.343621], [8.471166, 0.064249, 16.651868], [9.914327, 4.264201, 18.554873], [4.255035, 4.226812, 18.560238], [7.04568, 1.452101, 18.560238], [1.386389, 1.414713, 18.554873], [9.885786, 1.427647, 18.647904], [8.473976, -2.807781, -0.013608], [8.451382, 0.021503, -0.017851], [8.476103, 2.86884, -0.006266], [2.824613, 2.810073, -0.006266], [2.849333, 5.657411, -0.017851], [1.392703, 1.420503, 1.989491], [9.885786, 1.427647, 1.914399], [9.908012, 4.258411, 1.989491], [4.245876, 4.205786, 2.008726], [7.054839, 1.473127, 2.008726], [2.776411, 2.806399, 3.929634], [2.820899, 5.575735, 3.915603], [5.650358, 2.839457, 4.246476], [8.479816, 0.103178, 3.915603], [8.524305, 2.872515, 3.929634], [3.133141, 6.548487, 14.23014], [8.167574, -0.869574, 14.23014], [7.593217, 3.152553, 14.235735], [9.885786, 1.427647, 14.532156], [3.707498, 2.52636, 14.235735], [7.936537, 1.157263, 12.33337], [1.684427, 2.30206, 12.326241], [9.616288, 3.376854, 12.326241], [3.364179, 4.521651, 12.33337], [5.650358, 2.839457, 12.244766], [9.885786, 1.427647, 10.321106], [3.661573, 2.540974, 10.325983], [3.127214, 6.498583, 10.312489], [8.173502, -0.81967, 10.312489], [7.639142, 3.13794, 10.325983], [3.371327, 4.494262, 8.326303], [8.473976, -2.807781, 8.38211], [7.929389, 1.184651, 8.326303], [1.680502, 2.297587, 8.297267], [9.620213, 3.381326, 8.297267], [8.158844, -0.774326, 6.431379], [7.592033, 3.124598, 6.381165], [9.885786, 1.427647, 6.06115], [3.708683, 2.554315, 6.381165], [3.141871, 6.453239, 6.431379], [2.87515, 0.018648, 16.651868], [8.425565, 5.660265, 16.651868], [5.649115, -0.032037, 16.658378], [5.650358, 2.839457, 16.355394], [5.6516, 5.71095, 16.658378], [4.263002, 1.444134, 18.560238], [7.075102, -1.424512, 18.554873], [4.225614, 7.103426, 18.554873], [7.037713, 4.234779, 18.560238], [4.238548, -1.395971, 18.647904], [5.650358, 2.839457, -0.006053], [5.620974, 5.665202, -0.006266], [2.832404, 0.038432, -0.017851], [8.468312, 5.640481, -0.017851], [5.679741, 0.013712, -0.006266], [7.016687, 4.243938, 2.008726], [4.238548, -1.395971, 1.914399], [4.284028, 1.434975, 2.008726], [7.069311, -1.418198, 1.989491], [4.231404, 7.097111, 1.989491], [8.386636, 5.668915, 3.915603], [5.683416, -0.03449, 3.929634], [0.00312, 0.015838, 4.775708], [5.6173, 5.713404, 3.929634], [2.914079, 0.009998, 3.915603], [5.963454, 0.896597, 14.235735], [5.337261, 4.782316, 14.235735], [1.941327, 0.32224, 14.23014], [4.238548, -1.395971, 14.532156], [9.359388, 5.356673, 14.23014], [5.112961, 6.805388, 12.326241], [7.332552, 5.125636, 12.33337], [3.968164, 0.553278, 12.33337], [6.187755, -1.126474, 12.326241], [0.00312, 0.015838, 12.238963], [4.238548, -1.395971, 10.321106], [9.309484, 5.362601, 10.312489], [5.948841, 0.850672, 10.325983], [5.351875, 4.828241, 10.325983], [1.991231, 0.316313, 10.312489], [6.192227, -1.130399, 8.297267], [5.650358, 2.839457, 8.384992], [5.108488, 6.809312, 8.297267], [7.305163, 5.118488, 8.326303], [3.995552, 0.560426, 8.326303], [5.365216, 4.781132, 6.381165], [2.036575, 0.33097, 6.431379], [4.238548, -1.395971, 6.06115], [9.26414, 5.347943, 6.431379], [5.935499, 0.897782, 6.381165]]}}, {"cell": "Σ5(100) twist boundary with one Se", "site": "in place of one Al, 1.1 Å from site 3, with like sites only 2.79 Å apart, 6 neighbours at 2.52–2.87 Å and the next at 3.31", "energy_from_the_grain_eV": -0.314, "k_mesh": [6, 6, 3], "energy_eV": -58973.23963635801, "stress_GPa": [[-0.6798, 0.0498, 0.2521], [0.0498, -0.8765, -0.3471], [0.2521, -0.3471, -0.5919]], "total_site_moment_bohr_magnetons": 0.0, "start_made_by": "relaxation in the learned potential PET-OMat", "start_angstrom": {"symbols": ["Al", "Al", "Al", "Al", "Al", "Al", "Al", "Al", "Al", "Al", "Al", "Al", "Al", "Al", "Al", "Al", "Al", "Al", "Al", "Al", "Al", "Al", "Al", "Al", "Al", "Al", "Al", "Al", "Al", "Al", "Al", "Al", "Al", "Al", "Al", "Al", "Al", "Al", "Al", "Al", "Al", "Al", "Se", "Al", "Al", "Al", "Al", "Al", "Al", "Al", "Al", "Al", "Al", "Al", "Al", "Al", "Al", "Al", "Al", "Al", "Al", "Al", "Al", "Al", "Al", "Al", "Al", "Al", "Al", "Al", "Al", "Al", "Al", "Al", "Al", "Al", "Al", "Al", "Al", "Al", "Al", "Al", "Al", "Al", "Al", "Al", "Al", "Al", "Al", "Al", "Al", "Al", "Al", "Al", "Al", "Al", "Al", "Al", "Al", "Al"], "cell": [[8.470856, -2.823619, 0.0], [2.823619, 8.470856, 0.0], [0.0, 0.0, 20.58118]], "positions": [[8.569784, 2.743983, 16.687919], [2.836639, 2.737116, 16.680707], [2.921762, 5.529549, 16.6178], [8.4839, -2.855318, 16.397915], [8.573138, -0.025362, 16.714265], [9.993928, 4.155447, 18.570774], [4.325912, 4.128238, 18.578017], [7.120164, 1.343444, 18.585516], [1.469705, 1.30431, 18.604957], [9.987325, 1.336529, 18.662497], [8.561593, -2.928597, 0.014884], [8.557188, -0.096712, 0.017033], [8.571287, 2.731267, 0.008401], [2.928001, 2.695436, 0.009318], [2.946019, 5.553724, 0.011895], [1.50394, 1.272882, 2.012961], [10.02153, 1.316257, 1.93806], [10.022372, 4.12635, 2.040682], [4.355117, 4.108965, 2.019715], [7.13719, 1.30752, 2.017375], [2.895924, 2.707774, 3.919431], [2.999668, 5.528807, 4.012568], [5.660008, 2.649674, 4.151632], [8.618873, -0.070739, 3.890553], [8.616218, 2.675313, 3.895741], [3.045853, 6.640441, 14.236581], [8.067999, -0.754833, 14.273446], [7.541765, 3.261023, 14.313551], [9.829112, 1.461021, 14.531071], [3.655097, 2.644786, 14.220363], [7.840064, 1.278816, 12.345003], [1.596506, 2.403285, 12.356947], [9.525878, 3.487974, 12.351895], [3.272734, 4.642059, 12.332118], [5.576277, 2.970933, 12.278745], [9.773486, 1.533556, 10.337336], [3.571437, 2.66722, 10.359394], [3.042383, 6.643319, 10.353165], [8.081652, -0.671088, 10.315858], [7.530454, 3.275851, 10.343326], [3.181644, 4.623441, 8.326163], [8.414783, -2.629742, 8.397619], [7.889619, 1.68429, 7.561286], [1.620551, 2.363343, 8.308102], [9.523222, 3.603981, 8.414415], [8.083734, -0.824112, 6.317178], [7.401435, 3.673622, 6.007276], [9.980269, 1.325702, 5.968418], [3.690782, 2.565245, 6.408716], [2.933587, 6.62974, 6.433316], [2.921817, -0.080899, 16.68333], [8.485686, 5.560107, 16.680609], [5.747363, -0.120813, 16.620478], [5.658638, 2.791099, 16.404613], [5.749812, 5.622163, 16.709368], [4.345134, 1.3272, 18.568946], [7.150022, -1.520024, 18.582861], [4.297757, 6.99288, 18.58152], [7.11628, 4.129459, 18.605835], [4.337286, -1.488949, 18.662521], [5.724942, 2.716342, 0.009988], [5.729313, 5.554655, 0.012316], [2.924164, -0.094616, 0.01345], [8.574749, 5.522049, 0.015499], [5.764561, -0.104223, 0.017761], [7.141915, 4.096103, 1.989196], [4.350922, -1.521485, 1.95899], [4.359951, 1.282902, 2.032984], [7.178401, -1.552143, 2.019651], [4.334565, 6.965834, 2.039381], [8.52939, 5.504257, 3.935934], [5.792919, -0.209856, 3.988478], [0.04615, -0.084625, 4.231995], [5.803482, 5.540347, 3.928008], [2.959331, -0.129879, 3.960139], [5.872196, 1.002529, 14.245236], [5.249191, 4.882095, 14.270558], [1.888874, 0.442966, 14.309473], [4.188989, -1.35645, 14.529689], [9.308948, 5.474836, 14.220777], [5.032609, 6.922207, 12.36492], [7.24529, 5.221428, 12.359108], [3.884868, 0.662964, 12.344735], [6.103972, -0.99881, 12.334464], [-0.053595, 0.156809, 12.27576], [4.129705, -1.298421, 10.334099], [9.231434, 5.512834, 10.381847], [5.844382, 0.992847, 10.325847], [5.238089, 4.962855, 10.333683], [1.911416, 0.421143, 10.342238], [6.089815, -1.029637, 8.346581], [5.525028, 3.000008, 8.390199], [4.986416, 6.903913, 8.295144], [7.216295, 5.223699, 8.304729], [3.882086, 0.659899, 8.346423], [5.073828, 4.899928, 6.366761], [1.913166, 0.376358, 6.343217], [4.132848, -1.452897, 6.121115], [9.307552, 5.510021, 6.438476], [5.754774, 0.853819, 6.354032]]}, "relaxed_by_dft_angstrom": {"symbols": ["Al", "Al", "Al", "Al", "Al", "Al", "Al", "Al", "Al", "Al", "Al", "Al", "Al", "Al", "Al", "Al", "Al", "Al", "Al", "Al", "Al", "Al", "Al", "Al", "Al", "Al", "Al", "Al", "Al", "Al", "Al", "Al", "Al", "Al", "Al", "Al", "Al", "Al", "Al", "Al", "Al", "Al", "Se", "Al", "Al", "Al", "Al", "Al", "Al", "Al", "Al", "Al", "Al", "Al", "Al", "Al", "Al", "Al", "Al", "Al", "Al", "Al", "Al", "Al", "Al", "Al", "Al", "Al", "Al", "Al", "Al", "Al", "Al", "Al", "Al", "Al", "Al", "Al", "Al", "Al", "Al", "Al", "Al", "Al", "Al", "Al", "Al", "Al", "Al", "Al", "Al", "Al", "Al", "Al", "Al", "Al", "Al", "Al", "Al", "Al"], "cell": [[8.470856, -2.823619, 0.0], [2.823619, 8.470856, 0.0], [0.0, 0.0, 20.58118]], "positions": [[8.569565, 2.746704, 16.688249], [2.832982, 2.739324, 16.682789], [2.919352, 5.524468, 16.627176], [8.496309, -2.864946, 16.3866], [8.556952, -0.025494, 16.711185], [9.991007, 4.156351, 18.572312], [4.324623, 4.127081, 18.58349], [7.120737, 1.34835, 18.585188], [1.463408, 1.30683, 18.599643], [9.977454, 1.334598, 18.663267], [8.558772, -2.925274, 0.015377], [8.547436, -0.094021, 0.015107], [8.566569, 2.739154, 0.005615], [2.917275, 2.699549, 0.013298], [2.937798, 5.555949, 0.013061], [1.484619, 1.284174, 2.022595], [10.009109, 1.313587, 1.936263], [10.020034, 4.134224, 2.040854], [4.350175, 4.110635, 2.020422], [7.134245, 1.316757, 2.005092], [2.891822, 2.707623, 3.919452], [2.995501, 5.526776, 4.007657], [5.674752, 2.648155, 4.141298], [8.58855, -0.064574, 3.907431], [8.617813, 2.68161, 3.878351], [3.052748, 6.629261, 14.240378], [8.076153, -0.777809, 14.27102], [7.532797, 3.256234, 14.315896], [9.828694, 1.468414, 14.547471], [3.646616, 2.627143, 14.219672], [7.850982, 1.260928, 12.374234], [1.601572, 2.391214, 12.352324], [9.530301, 3.475344, 12.362719], [3.269257, 4.626177, 12.334482], [5.576797, 2.950327, 12.286162], [9.772294, 1.522919, 10.3403], [3.584374, 2.647117, 10.349998], [3.042692, 6.620102, 10.36055], [8.093137, -0.670372, 10.310483], [7.543546, 3.26107, 10.363788], [3.202595, 4.614901, 8.342774], [8.42661, -2.668978, 8.425686], [7.87256, 1.847616, 7.390989], [1.636978, 2.360183, 8.313242], [9.525615, 3.583358, 8.412511], [8.12072, -0.82016, 6.371175], [7.368964, 3.826128, 5.911129], [10.017926, 1.315852, 5.936579], [3.723554, 2.547029, 6.410534], [2.925974, 6.628199, 6.434151], [2.919004, -0.073199, 16.682308], [8.483908, 5.561672, 16.680803], [5.73856, -0.124391, 16.640144], [5.673805, 2.777735, 16.40552], [5.740999, 5.618665, 16.709948], [4.338552, 1.331883, 18.574243], [7.149074, -1.52348, 18.584703], [4.295109, 6.996624, 18.577479], [7.114119, 4.130521, 18.599318], [4.32837, -1.488859, 18.666065], [5.726683, 2.721478, 0.010463], [5.718096, 5.556826, 0.012711], [2.91271, -0.086238, 0.014576], [8.566444, 5.524572, 0.01718], [5.757501, -0.101427, 0.011669], [7.135787, 4.105017, 1.992564], [4.337069, -1.521372, 1.959109], [4.34788, 1.289169, 2.025235], [7.170185, -1.545489, 2.020071], [4.324953, 6.976372, 2.042886], [8.537794, 5.506341, 3.942724], [5.768069, -0.200803, 3.96089], [0.050384, -0.070113, 4.258169], [5.793266, 5.544406, 3.93332], [2.936607, -0.115558, 3.959992], [5.875864, 0.983922, 14.257919], [5.241771, 4.86827, 14.270409], [1.891161, 0.424698, 14.297256], [4.188156, -1.359005, 14.54842], [9.304167, 5.457933, 14.221245], [5.035983, 6.906682, 12.371613], [7.24808, 5.217479, 12.358431], [3.89799, 0.647174, 12.348582], [6.111452, -1.010889, 12.340839], [-0.055219, 0.141827, 12.267703], [4.14106, -1.298733, 10.342155], [9.231737, 5.496993, 10.367909], [5.877397, 0.978518, 10.329244], [5.245911, 4.9437, 10.342555], [1.922703, 0.412516, 10.348523], [6.112422, -1.025616, 8.356554], [5.551809, 2.992458, 8.399701], [4.986358, 6.902838, 8.315813], [7.218357, 5.258035, 8.306194], [3.895537, 0.639754, 8.338545], [5.036652, 4.925381, 6.384399], [1.915698, 0.371142, 6.362392], [4.124267, -1.440601, 6.096683], [9.316721, 5.525094, 6.464195], [5.778962, 0.82085, 6.345483]]}}], "run_times": ["r²SCAN equation of state in the DFT code (1 atoms): 5 s on 16 vCPUs (AMD EPYC).", "vibrations with the learned potential PET-OMat (108 atoms): 67 s on 16 vCPUs (Intel Xeon).", "search for sites, and vibrations, with the learned potential PET-OMat, 4 runs (88 to 108 atoms): 97 to 268 s each on 16 vCPUs (AMD EPYC).", "r²SCAN relaxation, 15 runs (88 to 108 atoms): 35 to 626 s each on 16 vCPUs (AMD EPYC, Intel Xeon).", "search for the boundary's structure with the learned potential PET-OMat, 3 runs (88 to 100 atoms): 37 to 52 s each on 16 vCPUs (Intel Xeon)."]}